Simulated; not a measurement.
{"material": "Sr in Al at 500 K", "family": "solutes at the grain boundaries of a chip's metals", "design": {"metal": "Al", "solute": "Sr", "kelvin": 500}, "subject": "A solute's segregation to high-angle grain boundaries of a metal", "method": "The DFT code: r²SCAN with PAW at 420 eV and Gaussian smearing of 0.2 eV, extrapolated to none, with spin where the host is Ni, and a starting spin on solutes that may keep one. One solute lies in a cube of 108 atoms, or at one of three high-angle boundaries in a periodic bicrystal of 88 to 100. The learned potential PET-OMat (or PET-MAD, for O and F in Ni) picks up to four sites at each, and DFT relaxes them. The boundaries' widths, the harmonic vibrations and the thermal expansion come from such a potential. White and Coghlan's isotherm combines the sites. Each energy is corrected, from DFT's stress, for the strain that the cell would release if the grain could swell or the boundary widen. The boundary's stiffness is the potential's.", "check_against_measurements": {"summary": "Fourteen pairs, eleven in Cu or Ni and one each in Al, Pt and Nb, were compared with tracer diffusion, Auger spectra, microanalysis and boundary energies (among them Divinski and co-workers' on Ag, Bi, Ge and Ni in Cu), whose methods can differ by 0.3 eV, and by 0.9 for Fe in Cu. The change between two solutes, which was tested only in Cu and Ni, was 0.28 eV off, against 0.46 for predicting no change (in Cu alone, 0.27 against 0.34), with 17 of 18 large changes in the right direction, and our values were on average 0.2 eV too strong, and up to 0.5, or 0.7 for Co in Nb, a metal that isn't offered because one of our boundaries in it is unsound. The measured values were about 0.6 of ours, so the error grows with the strength, and none stronger than −1.1 eV was checked outside Fe. In Fe, which isn't offered, ten pairs did worse than predicting no change (0.55 against 0.35). Six more pairs, whose measurements are probably only bounds, came out 0.2 to 0.7 eV stronger than those, and nothing checks a solute in Ag, the deepest site or the added volume. The clean boundaries' energies, which the reports print, failed a check against hot metals (0.92 J/m² in Cu, against 0.63).", "properties": {"free energy of segregation to the boundaries": {"bar": "missed, with an error in a change of 0.28 eV on the fourteen pairs that we picked after seeing the measurements and before calculating, which is just at the bar and beats the 0.46 of predicting no change, and of 0.47 eV, with 12 of 18 large changes in the right direction, under the rules as first written, where predicting no change gives 0.39", "least_change_taken_as_resolved": "0.55 eV"}}, "failed": {"a clean boundary's energy": "an error in a change of 0.60 in the logarithm, against a bar of 0.30 and 0.50 for predicting no change"}}, "limits": "Three ordered boundaries stand for a polycrystal's. The sites fill independently, so solutes neither attract nor repel one another, beyond their own images 7 to 10 Å away. Whether the solute would dissolve or precipitate isn't tested. A site is set aside if the boundary rebuilds around it and stays so without the solute. In the small cell one grain can slide about 1 Å towards a solute. Such sites are kept, and their number is rough. A solute with no preference comes out near −0.05 eV, since the sites that are counted can make several monolayers. A solute with spin starts from one state in each cell, and no lower one is sought. In test cells of non-magnetic metals, of which only Cu's had a grain boundary, other starts lowered none by more than 0.13 eV, except Co in Au (0.7 eV).", "values": [{"property": "volume that one dissolved atom adds", "value": 25.769, "unit": "Å³"}, {"property": "free energy of segregation to the boundaries", "value": -1.738, "unit": "eV"}, {"property": "segregation energy at the deepest site that was calculated", "value": -2.549, "unit": "eV"}], "free_energy_of_segregation_eV_by_kelvin": {"400": -1.802, "500": -1.738, "600": -1.676, "700": -1.614, "800": -1.553, "900": -1.493}, "report": "Al is fcc here, with a = 3.993 Å and a bulk modulus of 92 GPa.\nIn the grain, Sr (in place of one Al, 12 neighbours at 2.98 Å and the next at 3.97) changes the volume by +25.77 Å³, or +162% of one Al atom's. The learned potential PET-OMat relaxed that cell, and r²SCAN relaxed it further.\nThe energy to move one Sr from the grain to each site, without vibrations, so that a negative one attracts it. The learned potential PET-OMat picked and first relaxed these sites, and r²SCAN in the DFT code relaxed them further wherever its forces asked for that. A site's number names a place in that clean boundary, and is the same for every solute in this metal. Its count can take in other sites that are nearly alike.\n  Σ5(210) tilt, clean 0.66 J/m² at 0 K:\n    -2.55 eV, counted as 5.6 sites/nm² (in place of one Al, 1.3 Å from site 1, with like sites only 2.54 Å apart, 20 neighbours at 3.08–4.21 Å and the next at 4.77)\n    -2.11 eV, counted as 5.6 sites/nm² (in place of one Al, 0.1 Å from site 2, 12 neighbours at 3.10–3.18 Å and the next at 3.92)\n    -1.93 eV, counted as 5.6 sites/nm² (in place of one Al, 0.8 Å from site 3, 18 neighbours at 3.04–4.09 Å and the next at 4.64)\n    -1.79 eV, counted as 5.6 sites/nm² (interstitial, 15 neighbours at 3.04–3.46 Å and the next at 4.04)\n    Sites set aside, since the metal stayed rebuilt in the potential once the solute was gone: 2.\n  Σ9(221) tilt, clean 0.61 J/m² at 0 K:\n    -2.06 eV, counted as 8.4 sites/nm² (in place of one Al, 0.4 Å from site 5, with like sites only 2.82 Å apart, 14 neighbours at 3.08–3.34 Å and the next at 4.24)\n    -2.04 eV, counted as 4.2 sites/nm² (in place of one Al, with the grains slid, 15 neighbours at 3.02–3.68 Å and the next at 4.25), with an unstable mode in the potential\n    -2.03 eV, counted as 4.2 sites/nm² (in place of one Al, 1.0 Å from site 2, with like sites only 2.82 Å apart, 14 neighbours at 3.13–3.48 Å and the next at 3.81)\n    Sites set aside, since the metal stayed rebuilt in the potential once the solute was gone: 2.\n  Σ5(100) twist, clean 0.49 J/m² at 0 K:\n    -1.30 eV, counted as 5.0 sites/nm² (in place of one Al, with the grains slid, 12 neighbours at 3.06–3.10 Å and the next at 3.84)\n    -0.80 eV, counted as 2.5 sites/nm² (in place of one Al, with the grains slid, 16 neighbours at 2.97–3.77 Å and the next at 4.12)\n    Sites set aside, since the metal stayed rebuilt in the potential once the solute was gone: 2.\nTo the three boundaries together, at 500 K and a quarter of a monolayer, the free energy of segregation is -1.74 eV. It would be -2.07 without the vibrations and thermal expansion, which are the learned potential's, on the structures that it relaxed.\nThe isotherm gives every solute a lone atom's energy, even on neighbouring sites. If only every second one could fill where like sites are marked as close, and no site but those listed, the free energy would be -1.70 eV.", "cells": [{"cell": "clean grain", "dft_version": "0.2.0", "k_mesh": [8, 8, 8], "energy_eV": -58364.29508489518, "stress_GPa": [[-0.036, 0.0, -0.0], [0.0, -0.036, 0.0], [-0.0, 0.0, -0.036]], "total_site_moment_bohr_magnetons": 0.0, "start_made_by": "the ideal lattice", "start_angstrom": {"symbols": ["Al", "Al", "Al", "Al", "Al", "Al", "Al", "Al", "Al", "Al", "Al", "Al", "Al", "Al", "Al", "Al", "Al", "Al", "Al", "Al", "Al", "Al", "Al", "Al", "Al", "Al", "Al", "Al", "Al", "Al", "Al", "Al", "Al", "Al", "Al", "Al", "Al", "Al", "Al", "Al", "Al", "Al", "Al", "Al", "Al", "Al", "Al", "Al", "Al", "Al", "Al", "Al", "Al", "Al", "Al", "Al", "Al", "Al", "Al", "Al", "Al", "Al", "Al", "Al", "Al", "Al", "Al", "Al", "Al", "Al", "Al", "Al", "Al", "Al", "Al", "Al", "Al", "Al", "Al", "Al", "Al", "Al", "Al", "Al", "Al", "Al", "Al", "Al", "Al", "Al", "Al", "Al", "Al", "Al", "Al", "Al", "Al", "Al", "Al", "Al", "Al", "Al", "Al", "Al", "Al", "Al", "Al", "Al"], "cell": [[11.9796, 0.0, 0.0], [0.0, 11.9796, 0.0], [0.0, 0.0, 11.9796]], "positions": [[0.0, 0.0, 0.0], [0.0, 1.9966, 1.9966], [1.9966, 0.0, 1.9966], [1.9966, 1.9966, 0.0], [0.0, 0.0, 3.9932], [0.0, 1.9966, 5.9898], [1.9966, 0.0, 5.9898], [1.9966, 1.9966, 3.9932], [0.0, 0.0, 7.9864], [0.0, 1.9966, 9.983], [1.9966, 0.0, 9.983], [1.9966, 1.9966, 7.9864], [0.0, 3.9932, 0.0], [0.0, 5.9898, 1.9966], [1.9966, 3.9932, 1.9966], [1.9966, 5.9898, 0.0], [0.0, 3.9932, 3.9932], [0.0, 5.9898, 5.9898], [1.9966, 3.9932, 5.9898], [1.9966, 5.9898, 3.9932], [0.0, 3.9932, 7.9864], [0.0, 5.9898, 9.983], [1.9966, 3.9932, 9.983], [1.9966, 5.9898, 7.9864], [0.0, 7.9864, 0.0], [0.0, 9.983, 1.9966], [1.9966, 7.9864, 1.9966], [1.9966, 9.983, 0.0], [0.0, 7.9864, 3.9932], [0.0, 9.983, 5.9898], [1.9966, 7.9864, 5.9898], [1.9966, 9.983, 3.9932], [0.0, 7.9864, 7.9864], [0.0, 9.983, 9.983], [1.9966, 7.9864, 9.983], [1.9966, 9.983, 7.9864], [3.9932, 0.0, 0.0], [3.9932, 1.9966, 1.9966], [5.9898, 0.0, 1.9966], [5.9898, 1.9966, 0.0], [3.9932, 0.0, 3.9932], [3.9932, 1.9966, 5.9898], [5.9898, 0.0, 5.9898], [5.9898, 1.9966, 3.9932], [3.9932, 0.0, 7.9864], [3.9932, 1.9966, 9.983], [5.9898, 0.0, 9.983], [5.9898, 1.9966, 7.9864], [3.9932, 3.9932, 0.0], [3.9932, 5.9898, 1.9966], [5.9898, 3.9932, 1.9966], [5.9898, 5.9898, 0.0], [3.9932, 3.9932, 3.9932], [3.9932, 5.9898, 5.9898], [5.9898, 3.9932, 5.9898], [5.9898, 5.9898, 3.9932], [3.9932, 3.9932, 7.9864], [3.9932, 5.9898, 9.983], [5.9898, 3.9932, 9.983], [5.9898, 5.9898, 7.9864], [3.9932, 7.9864, 0.0], [3.9932, 9.983, 1.9966], [5.9898, 7.9864, 1.9966], [5.9898, 9.983, 0.0], [3.9932, 7.9864, 3.9932], [3.9932, 9.983, 5.9898], [5.9898, 7.9864, 5.9898], [5.9898, 9.983, 3.9932], [3.9932, 7.9864, 7.9864], [3.9932, 9.983, 9.983], [5.9898, 7.9864, 9.983], [5.9898, 9.983, 7.9864], [7.9864, 0.0, 0.0], [7.9864, 1.9966, 1.9966], [9.983, 0.0, 1.9966], [9.983, 1.9966, 0.0], [7.9864, 0.0, 3.9932], [7.9864, 1.9966, 5.9898], [9.983, 0.0, 5.9898], [9.983, 1.9966, 3.9932], [7.9864, 0.0, 7.9864], [7.9864, 1.9966, 9.983], [9.983, 0.0, 9.983], [9.983, 1.9966, 7.9864], [7.9864, 3.9932, 0.0], [7.9864, 5.9898, 1.9966], [9.983, 3.9932, 1.9966], [9.983, 5.9898, 0.0], [7.9864, 3.9932, 3.9932], [7.9864, 5.9898, 5.9898], [9.983, 3.9932, 5.9898], [9.983, 5.9898, 3.9932], [7.9864, 3.9932, 7.9864], [7.9864, 5.9898, 9.983], [9.983, 3.9932, 9.983], [9.983, 5.9898, 7.9864], [7.9864, 7.9864, 0.0], [7.9864, 9.983, 1.9966], [9.983, 7.9864, 1.9966], [9.983, 9.983, 0.0], [7.9864, 7.9864, 3.9932], [7.9864, 9.983, 5.9898], [9.983, 7.9864, 5.9898], [9.983, 9.983, 3.9932], [7.9864, 7.9864, 7.9864], [7.9864, 9.983, 9.983], [9.983, 7.9864, 9.983], [9.983, 9.983, 7.9864]]}, "relaxed_by_dft_angstrom": {"symbols": ["Al", "Al", "Al", "Al", "Al", "Al", "Al", "Al", "Al", "Al", "Al", "Al", "Al", "Al", "Al", "Al", "Al", "Al", "Al", "Al", "Al", "Al", "Al", "Al", "Al", "Al", "Al", "Al", "Al", "Al", "Al", "Al", "Al", "Al", "Al", "Al", "Al", "Al", "Al", "Al", "Al", "Al", "Al", "Al", "Al", "Al", "Al", "Al", "Al", "Al", "Al", "Al", "Al", "Al", "Al", "Al", "Al", "Al", "Al", "Al", "Al", "Al", "Al", "Al", "Al", "Al", "Al", "Al", "Al", "Al", "Al", "Al", "Al", "Al", "Al", "Al", "Al", "Al", "Al", "Al", "Al", "Al", "Al", "Al", "Al", "Al", "Al", "Al", "Al", "Al", "Al", "Al", "Al", "Al", "Al", "Al", "Al", "Al", "Al", "Al", "Al", "Al", "Al", "Al", "Al", "Al", "Al", "Al"], "cell": [[11.9796, 0.0, 0.0], [0.0, 11.9796, 0.0], [0.0, 0.0, 11.9796]], "positions": [[0.0, 0.0, -0.0], [0.0, 1.9966, 1.9966], [1.9966, 0.0, 1.9966], [1.9966, 1.9966, -0.0], [0.0, 0.0, 3.9932], [0.0, 1.9966, 5.9898], [1.9966, 0.0, 5.9898], [1.9966, 1.9966, 3.9932], [0.0, 0.0, 7.9864], [0.0, 1.9966, 9.983], [1.9966, 0.0, 9.983], [1.9966, 1.9966, 7.9864], [0.0, 3.9932, -0.0], [0.0, 5.9898, 1.9966], [1.9966, 3.9932, 1.9966], [1.9966, 5.9898, -0.0], [0.0, 3.9932, 3.9932], [0.0, 5.9898, 5.9898], [1.9966, 3.9932, 5.9898], [1.9966, 5.9898, 3.9932], [0.0, 3.9932, 7.9864], [0.0, 5.9898, 9.983], [1.9966, 3.9932, 9.983], [1.9966, 5.9898, 7.9864], [0.0, 7.9864, -0.0], [0.0, 9.983, 1.9966], [1.9966, 7.9864, 1.9966], [1.9966, 9.983, -0.0], [0.0, 7.9864, 3.9932], [0.0, 9.983, 5.9898], [1.9966, 7.9864, 5.9898], [1.9966, 9.983, 3.9932], [0.0, 7.9864, 7.9864], [0.0, 9.983, 9.983], [1.9966, 7.9864, 9.983], [1.9966, 9.983, 7.9864], [3.9932, 0.0, -0.0], [3.9932, 1.9966, 1.9966], [5.9898, 0.0, 1.9966], [5.9898, 1.9966, -0.0], [3.9932, 0.0, 3.9932], [3.9932, 1.9966, 5.9898], [5.9898, 0.0, 5.9898], [5.9898, 1.9966, 3.9932], [3.9932, 0.0, 7.9864], [3.9932, 1.9966, 9.983], [5.9898, 0.0, 9.983], [5.9898, 1.9966, 7.9864], [3.9932, 3.9932, -0.0], [3.9932, 5.9898, 1.9966], [5.9898, 3.9932, 1.9966], [5.9898, 5.9898, -0.0], [3.9932, 3.9932, 3.9932], [3.9932, 5.9898, 5.9898], [5.9898, 3.9932, 5.9898], [5.9898, 5.9898, 3.9932], [3.9932, 3.9932, 7.9864], [3.9932, 5.9898, 9.983], [5.9898, 3.9932, 9.983], [5.9898, 5.9898, 7.9864], [3.9932, 7.9864, -0.0], [3.9932, 9.983, 1.9966], [5.9898, 7.9864, 1.9966], [5.9898, 9.983, -0.0], [3.9932, 7.9864, 3.9932], [3.9932, 9.983, 5.9898], [5.9898, 7.9864, 5.9898], [5.9898, 9.983, 3.9932], [3.9932, 7.9864, 7.9864], [3.9932, 9.983, 9.983], [5.9898, 7.9864, 9.983], [5.9898, 9.983, 7.9864], [7.9864, 0.0, -0.0], [7.9864, 1.9966, 1.9966], [9.983, 0.0, 1.9966], [9.983, 1.9966, -0.0], [7.9864, 0.0, 3.9932], [7.9864, 1.9966, 5.9898], [9.983, 0.0, 5.9898], [9.983, 1.9966, 3.9932], [7.9864, 0.0, 7.9864], [7.9864, 1.9966, 9.983], [9.983, 0.0, 9.983], [9.983, 1.9966, 7.9864], [7.9864, 3.9932, -0.0], [7.9864, 5.9898, 1.9966], [9.983, 3.9932, 1.9966], [9.983, 5.9898, -0.0], [7.9864, 3.9932, 3.9932], [7.9864, 5.9898, 5.9898], [9.983, 3.9932, 5.9898], [9.983, 5.9898, 3.9932], [7.9864, 3.9932, 7.9864], [7.9864, 5.9898, 9.983], [9.983, 3.9932, 9.983], [9.983, 5.9898, 7.9864], [7.9864, 7.9864, -0.0], [7.9864, 9.983, 1.9966], [9.983, 7.9864, 1.9966], [9.983, 9.983, -0.0], [7.9864, 7.9864, 3.9932], [7.9864, 9.983, 5.9898], [9.983, 7.9864, 5.9898], [9.983, 9.983, 3.9932], [7.9864, 7.9864, 7.9864], [7.9864, 9.983, 9.983], [9.983, 7.9864, 9.983], [9.983, 9.983, 7.9864]]}}, {"cell": "grain with one Sr", "site": "in place of one Al, 12 neighbours at 2.98 Å and the next at 3.97", "energy_from_the_grain_eV": 0.0, "k_mesh": [8, 8, 8], "energy_eV": -61377.105629584425, "stress_GPa": [[-1.412, -0.0, -0.0], [-0.0, -1.412, -0.0], [-0.0, -0.0, -1.412]], "total_site_moment_bohr_magnetons": 0.0, "start_made_by": "relaxation in the learned potential PET-OMat", "start_angstrom": {"symbols": ["Sr", "Al", "Al", "Al", "Al", "Al", "Al", "Al", "Al", "Al", "Al", "Al", "Al", "Al", "Al", "Al", "Al", "Al", "Al", "Al", "Al", "Al", "Al", "Al", "Al", "Al", "Al", "Al", "Al", "Al", "Al", "Al", "Al", "Al", "Al", "Al", "Al", "Al", "Al", "Al", "Al", "Al", "Al", "Al", "Al", "Al", "Al", "Al", "Al", "Al", "Al", "Al", "Al", "Al", "Al", "Al", "Al", "Al", "Al", "Al", "Al", "Al", "Al", "Al", "Al", "Al", "Al", "Al", "Al", "Al", "Al", "Al", "Al", "Al", "Al", "Al", "Al", "Al", "Al", "Al", "Al", "Al", "Al", "Al", "Al", "Al", "Al", "Al", "Al", "Al", "Al", "Al", "Al", "Al", "Al", "Al", "Al", "Al", "Al", "Al", "Al", "Al", "Al", "Al", "Al", "Al", "Al", "Al"], "cell": [[11.9796, 0.0, 0.0], [0.0, 11.9796, 0.0], [0.0, 0.0, 11.9796]], "positions": [[0.001141, 0.002503, 0.005775], [0.001141, 2.131719, 2.134991], [2.130357, 0.002503, 2.134991], [2.130357, 2.131719, 0.005775], [0.001141, 0.002503, 3.956644], [0.001141, 1.987682, 5.995575], [1.98632, 0.002503, 5.995575], [2.027782, 2.029144, 4.041305], [0.001141, 0.002503, 8.034507], [0.001141, 2.131719, 9.856159], [2.130357, 0.002503, 9.856159], [2.027782, 2.029144, 7.949845], [0.001141, 3.953372, 0.005775], [0.001141, 5.992303, 1.990954], [2.027782, 4.038033, 2.032416], [1.98632, 5.992303, 0.005775], [0.001141, 4.032233, 4.035505], [0.001141, 5.992303, 5.995575], [1.999286, 4.004129, 5.995575], [1.999286, 5.992303, 4.007401], [0.001141, 4.032233, 7.955645], [0.001141, 5.992303, 10.000196], [2.027782, 4.038033, 9.958735], [1.999286, 5.992303, 7.98375], [0.001141, 8.031234, 0.005775], [0.001141, 9.852887, 2.134991], [2.027782, 7.946573, 2.032416], [2.130357, 9.852887, 0.005775], [0.001141, 7.952373, 4.035505], [0.001141, 9.996924, 5.995575], [1.999286, 7.980478, 5.995575], [2.027782, 9.955462, 4.041305], [0.001141, 7.952373, 7.955645], [0.001141, 9.852887, 9.856159], [2.027782, 7.946573, 9.958735], [2.027782, 9.955462, 7.949845], [3.95201, 0.002503, 0.005775], [4.036671, 2.029144, 2.032416], [5.990941, 0.002503, 1.990954], [5.990941, 1.987682, 0.005775], [4.030871, 0.002503, 4.035505], [4.002767, 2.000648, 5.995575], [5.990941, 0.002503, 5.995575], [5.990941, 2.000648, 4.007401], [4.030871, 0.002503, 7.955645], [4.036671, 2.029144, 9.958735], [5.990941, 0.002503, 10.000196], [5.990941, 2.000648, 7.98375], [4.030871, 4.032233, 0.005775], [4.002767, 5.992303, 2.00392], [5.990941, 4.004129, 2.00392], [5.990941, 5.992303, 0.005775], [4.00774, 4.009102, 4.012374], [3.992305, 5.992303, 5.995575], [5.990941, 3.993667, 5.995575], [5.990941, 5.992303, 3.996939], [4.00774, 4.009102, 7.978777], [4.002767, 5.992303, 9.98723], [5.990941, 4.004129, 9.98723], [5.990941, 5.992303, 7.994212], [4.030871, 7.952373, 0.005775], [4.036671, 9.955462, 2.032416], [5.990941, 7.980478, 2.00392], [5.990941, 9.996924, 0.005775], [4.00774, 7.975504, 4.012374], [4.002767, 9.983958, 5.995575], [5.990941, 7.990939, 5.995575], [5.990941, 9.983958, 4.007401], [4.00774, 7.975504, 7.978777], [4.036671, 9.955462, 9.958735], [5.990941, 7.980478, 9.98723], [5.990941, 9.983958, 7.98375], [8.029873, 0.002503, 0.005775], [7.945211, 2.029144, 2.032416], [9.851525, 0.002503, 2.134991], [9.851525, 2.131719, 0.005775], [7.951011, 0.002503, 4.035505], [7.979116, 2.000648, 5.995575], [9.995562, 0.002503, 5.995575], [9.954101, 2.029144, 4.041305], [7.951011, 0.002503, 7.955645], [7.945211, 2.029144, 9.958735], [9.851525, 0.002503, 9.856159], [9.954101, 2.029144, 7.949845], [7.951011, 4.032233, 0.005775], [7.979116, 5.992303, 2.00392], [9.954101, 4.038033, 2.032416], [9.995562, 5.992303, 0.005775], [7.974143, 4.009102, 4.012374], [7.989578, 5.992303, 5.995575], [9.982596, 4.004129, 5.995575], [9.982596, 5.992303, 4.007401], [7.974143, 4.009102, 7.978777], [7.979116, 5.992303, 9.98723], [9.954101, 4.038033, 9.958735], [9.982596, 5.992303, 7.98375], [7.951011, 7.952373, 0.005775], [7.945211, 9.955462, 2.032416], [9.954101, 7.946573, 2.032416], [9.851525, 9.852887, 0.005775], [7.974143, 7.975504, 4.012374], [7.979116, 9.983958, 5.995575], [9.982596, 7.980478, 5.995575], [9.954101, 9.955462, 4.041305], [7.974143, 7.975504, 7.978777], [7.945211, 9.955462, 9.958735], [9.954101, 7.946573, 9.958735], [9.954101, 9.955462, 7.949845]]}, "relaxed_by_dft_angstrom": {"symbols": ["Sr", "Al", "Al", "Al", "Al", "Al", "Al", "Al", "Al", "Al", "Al", "Al", "Al", "Al", "Al", "Al", "Al", "Al", "Al", "Al", "Al", "Al", "Al", "Al", "Al", "Al", "Al", "Al", "Al", "Al", "Al", "Al", "Al", "Al", "Al", "Al", "Al", "Al", "Al", "Al", "Al", "Al", "Al", "Al", "Al", "Al", "Al", "Al", "Al", "Al", "Al", "Al", "Al", "Al", "Al", "Al", "Al", "Al", "Al", "Al", "Al", "Al", "Al", "Al", "Al", "Al", "Al", "Al", "Al", "Al", "Al", "Al", "Al", "Al", "Al", "Al", "Al", "Al", "Al", "Al", "Al", "Al", "Al", "Al", "Al", "Al", "Al", "Al", "Al", "Al", "Al", "Al", "Al", "Al", "Al", "Al", "Al", "Al", "Al", "Al", "Al", "Al", "Al", "Al", "Al", "Al", "Al", "Al"], "cell": [[11.9796, 0.0, 0.0], [0.0, 11.9796, 0.0], [0.0, 0.0, 11.9796]], "positions": [[0.001141, 0.002503, 0.005775], [0.001141, 2.10917, 2.112442], [2.107808, 0.002503, 2.112442], [2.107808, 2.10917, 0.005775], [0.001141, 0.002503, 3.977478], [0.001141, 1.996868, 5.995575], [1.995506, 0.002503, 5.995575], [2.017867, 2.019229, 4.031301], [0.001141, 0.002503, 8.013672], [0.001141, 2.10917, 9.878709], [2.107808, 0.002503, 9.878709], [2.017867, 2.019229, 7.95985], [0.001141, 3.974206, 0.005775], [0.001141, 5.992303, 2.00014], [2.017867, 4.028029, 2.022501], [1.995506, 5.992303, 0.005775], [0.001141, 4.022843, 4.026115], [0.001141, 5.992303, 5.995575], [2.000096, 4.003931, 5.995575], [2.000096, 5.992303, 4.007203], [0.001141, 4.022843, 7.965036], [0.001141, 5.992303, 9.99101], [2.017867, 4.028029, 9.968649], [2.000096, 5.992303, 7.983947], [0.001141, 8.0104, 0.005775], [0.001141, 9.875436, 2.112442], [2.017867, 7.956578, 2.022501], [2.107808, 9.875436, 0.005775], [0.001141, 7.961763, 4.026115], [0.001141, 9.987738, 5.995575], [2.000096, 7.980675, 5.995575], [2.017867, 9.965377, 4.031301], [0.001141, 7.961763, 7.965036], [0.001141, 9.875436, 9.878709], [2.017867, 7.956578, 9.968649], [2.017867, 9.965377, 7.95985], [3.972844, 0.002503, 0.005775], [4.026667, 2.019229, 2.022501], [5.990941, 0.002503, 2.00014], [5.990941, 1.996868, 0.005775], [4.021481, 0.002503, 4.026115], [4.002569, 2.001458, 5.995575], [5.990941, 0.002503, 5.995575], [5.990941, 2.001458, 4.007203], [4.021481, 0.002503, 7.965036], [4.026667, 2.019229, 9.968649], [5.990941, 0.002503, 9.99101], [5.990941, 2.001458, 7.983947], [4.021481, 4.022843, 0.005775], [4.002569, 5.992303, 2.00473], [5.990941, 4.003931, 2.00473], [5.990941, 5.992303, 0.005775], [4.004042, 4.005404, 4.008676], [3.99386, 5.992303, 5.995575], [5.990941, 3.995222, 5.995575], [5.990941, 5.992303, 3.998494], [4.004042, 4.005404, 7.982474], [4.002569, 5.992303, 9.986421], [5.990941, 4.003931, 9.986421], [5.990941, 5.992303, 7.992656], [4.021481, 7.961763, 0.005775], [4.026667, 9.965377, 2.022501], [5.990941, 7.980675, 2.00473], [5.990941, 9.987738, 0.005775], [4.004042, 7.979202, 4.008676], [4.002569, 9.983148, 5.995575], [5.990941, 7.989384, 5.995575], [5.990941, 9.983148, 4.007203], [4.004042, 7.979202, 7.982474], [4.026667, 9.965377, 9.968649], [5.990941, 7.980675, 9.986421], [5.990941, 9.983148, 7.983947], [8.009038, 0.002503, 0.005775], [7.955216, 2.019229, 2.022501], [9.874075, 0.002503, 2.112442], [9.874075, 2.10917, 0.005775], [7.960402, 0.002503, 4.026115], [7.979313, 2.001458, 5.995575], [9.986376, 0.002503, 5.995575], [9.964015, 2.019229, 4.031301], [7.960402, 0.002503, 7.965036], [7.955216, 2.019229, 9.968649], [9.874075, 0.002503, 9.878709], [9.964015, 2.019229, 7.95985], [7.960402, 4.022843, 0.005775], [7.979313, 5.992303, 2.00473], [9.964015, 4.028029, 2.022501], [9.986376, 5.992303, 0.005775], [7.97784, 4.005404, 4.008676], [7.988022, 5.992303, 5.995575], [9.981787, 4.003931, 5.995575], [9.981787, 5.992303, 4.007203], [7.97784, 4.005404, 7.982474], [7.979313, 5.992303, 9.986421], [9.964015, 4.028029, 9.968649], [9.981787, 5.992303, 7.983947], [7.960402, 7.961763, 0.005775], [7.955216, 9.965377, 2.022501], [9.964015, 7.956578, 2.022501], [9.874075, 9.875436, 0.005775], [7.97784, 7.979202, 4.008676], [7.979313, 9.983148, 5.995575], [9.981787, 7.980675, 5.995575], [9.964015, 9.965377, 4.031301], [7.97784, 7.979202, 7.982474], [7.955216, 9.965377, 9.968649], [9.964015, 7.956578, 9.968649], [9.964015, 9.965377, 7.95985]]}}, {"cell": "clean Σ5(210) tilt boundary", "dft_version": "0.2.0", "k_mesh": [6, 6, 3], "energy_eV": -47550.19484533505, "stress_GPa": [[1.1474, -0.0081, -0.0305], [-0.0081, 1.0438, -0.0202], [-0.0305, -0.0202, -0.1638]], "total_site_moment_bohr_magnetons": 0.0, "start_made_by": "relaxation in the learned potential PET-OMat", "start_angstrom": {"symbols": ["Al", "Al", "Al", "Al", "Al", "Al", "Al", "Al", "Al", "Al", "Al", "Al", "Al", "Al", "Al", "Al", "Al", "Al", "Al", "Al", "Al", "Al", "Al", "Al", "Al", "Al", "Al", "Al", "Al", "Al", "Al", "Al", "Al", "Al", "Al", "Al", "Al", "Al", "Al", "Al", "Al", "Al", "Al", "Al", "Al", "Al", "Al", "Al", "Al", "Al", "Al", "Al", "Al", "Al", "Al", "Al", "Al", "Al", "Al", "Al", "Al", "Al", "Al", "Al", "Al", "Al", "Al", "Al", "Al", "Al", "Al", "Al", "Al", "Al", "Al", "Al", "Al", "Al", "Al", "Al", "Al", "Al", "Al", "Al", "Al", "Al", "Al", "Al"], "cell": [[7.9864, 0.0, 0.0], [0.0, 8.929067, 0.0], [1.963323, -0.967316, 20.647925]], "positions": [[3.969121, 7.983656, 16.327994], [3.970422, 5.319845, 17.03033], [1.972177, 7.093885, 17.963649], [1.97211, 4.444408, 18.904418], [3.968736, 6.201106, 19.753597], [9.958331, -0.945847, 20.659217], [2.005004, 1.803582, 0.916911], [4.00163, 3.560279, 1.76609], [4.001562, 0.910802, 2.706859], [2.003317, 2.684842, 3.640178], [2.004619, 0.021032, 4.342514], [1.979569, 6.159783, 15.052795], [3.98274, 8.010216, 13.777139], [1.985715, 0.882248, 13.066823], [1.986866, 7.1207, 12.142896], [3.984285, 0.014464, 11.191094], [7.97837, 6.23461, 10.335254], [1.989455, 7.990224, 9.479414], [3.986874, 0.883988, 8.527612], [3.988024, 7.122439, 7.603685], [1.990999, -0.005528, 6.893369], [3.99417, 1.844905, 5.617713], [5.965721, 3.519122, 16.327994], [5.967022, 0.855312, 17.03033], [3.968777, 2.629352, 17.963649], [3.96871, -0.020125, 18.904418], [5.965336, 1.736572, 19.753597], [3.968531, 3.518686, 20.659217], [4.001604, 6.268115, 0.916911], [5.99823, 8.024813, 1.76609], [5.998162, 5.375336, 2.706859], [3.999917, 7.149376, 3.640178], [4.001219, 4.485565, 4.342514], [3.976169, 1.695249, 15.052795], [5.97934, 3.545683, 13.777139], [3.982315, 5.346782, 13.066823], [3.983466, 2.656167, 12.142896], [5.980885, 4.478997, 11.191094], [1.98857, 1.770077, 10.335254], [3.986055, 3.52569, 9.479414], [5.983474, 5.348521, 8.527612], [5.984624, 2.657906, 7.603685], [3.987599, 4.459005, 6.893369], [5.99077, 6.309438, 5.617713], [7.962321, 7.983656, 16.327994], [7.963622, 5.319845, 17.03033], [5.965377, 7.093885, 17.963649], [5.96531, 4.444408, 18.904418], [7.961936, 6.201106, 19.753597], [5.965131, -0.945847, 20.659217], [5.998204, 1.803582, 0.916911], [7.99483, 3.560279, 1.76609], [7.994762, 0.910802, 2.706859], [5.996517, 2.684842, 3.640178], [5.997819, 0.021032, 4.342514], [5.972769, 6.159783, 15.052795], [7.97594, 8.010216, 13.777139], [5.978915, 0.882248, 13.066823], [5.980066, 7.1207, 12.142896], [7.977485, 0.014464, 11.191094], [3.98517, 6.23461, 10.335254], [5.982655, 7.990224, 9.479414], [7.980074, 0.883988, 8.527612], [7.981224, 7.122439, 7.603685], [5.984199, -0.005528, 6.893369], [7.98737, 1.844905, 5.617713], [1.972521, 3.519122, 16.327994], [1.973822, 0.855312, 17.03033], [7.961977, 2.629352, 17.963649], [7.96191, -0.020125, 18.904418], [1.972136, 1.736572, 19.753597], [7.961731, 3.518686, 20.659217], [7.994804, 6.268115, 0.916911], [2.00503, 8.024813, 1.76609], [2.004962, 5.375336, 2.706859], [7.993117, 7.149376, 3.640178], [7.994419, 4.485565, 4.342514], [7.969369, 1.695249, 15.052795], [1.98614, 3.545683, 13.777139], [7.975515, 5.346782, 13.066823], [7.976666, 2.656167, 12.142896], [1.987685, 4.478997, 11.191094], [5.98177, 1.770077, 10.335254], [7.979255, 3.52569, 9.479414], [1.990274, 5.348521, 8.527612], [1.991424, 2.657906, 7.603685], [7.980799, 4.459005, 6.893369], [1.99757, 6.309438, 5.617713]]}, "relaxed_by_dft_angstrom": {"symbols": ["Al", "Al", "Al", "Al", "Al", "Al", "Al", "Al", "Al", "Al", "Al", "Al", "Al", "Al", "Al", "Al", "Al", "Al", "Al", "Al", "Al", "Al", "Al", "Al", "Al", "Al", "Al", "Al", "Al", "Al", "Al", "Al", "Al", "Al", "Al", "Al", "Al", "Al", "Al", "Al", "Al", "Al", "Al", "Al", "Al", "Al", "Al", "Al", "Al", "Al", "Al", "Al", "Al", "Al", "Al", "Al", "Al", "Al", "Al", "Al", "Al", "Al", "Al", "Al", "Al", "Al", "Al", "Al", "Al", "Al", "Al", "Al", "Al", "Al", "Al", "Al", "Al", "Al", "Al", "Al", "Al", "Al", "Al", "Al", "Al", "Al", "Al", "Al"], "cell": [[7.9864, 0.0, 0.0], [0.0, 8.929067, 0.0], [1.963323, -0.967316, 20.647925]], "positions": [[3.97259, 7.97898, 16.325213], [3.972203, 5.308927, 17.015453], [1.974022, 7.07277, 17.953382], [1.972997, 4.421212, 18.898987], [3.969067, 6.188509, 19.753048], [9.958331, -0.945848, 20.659217], [2.004673, 1.816178, 0.91746], [4.000743, 3.583476, 1.771521], [3.999718, 0.931918, 2.717126], [2.001537, 2.695761, 3.655055], [2.00115, 0.025707, 4.345295], [1.978063, 6.17674, 15.056726], [3.980667, 8.007582, 13.782592], [1.9841, 0.87279, 13.089037], [1.985766, 7.104908, 12.143829], [3.983712, 0.001213, 11.19996], [7.97837, 6.234611, 10.335254], [1.990027, 8.003474, 9.470548], [3.987973, 0.89978, 8.526679], [3.98964, 7.131898, 7.581471], [1.993072, -0.002894, 6.887916], [3.995676, 1.827947, 5.613782], [5.96919, 3.514447, 16.325213], [5.968803, 0.844393, 17.015453], [3.970622, 2.608236, 17.953382], [3.969597, -0.043322, 18.898987], [5.965667, 1.723976, 19.753048], [3.968531, 3.518686, 20.659217], [4.001273, 6.280712, 0.91746], [5.997343, 8.04801, 1.771521], [5.996318, 5.396451, 2.717126], [3.998137, 7.160294, 3.655055], [3.99775, 4.490241, 4.345295], [3.974663, 1.712207, 15.056726], [5.977267, 3.543048, 13.782592], [3.9807, 5.337323, 13.089037], [3.982366, 2.640374, 12.143829], [5.980312, 4.465747, 11.19996], [1.98857, 1.770077, 10.335254], [3.986627, 3.538941, 9.470548], [5.984573, 5.364313, 8.526679], [5.98624, 2.667364, 7.581471], [3.989672, 4.461639, 6.887916], [5.992276, 6.292481, 5.613782], [7.96579, 7.97898, 16.325213], [7.965403, 5.308927, 17.015453], [5.967222, 7.07277, 17.953382], [5.966197, 4.421212, 18.898987], [7.962267, 6.188509, 19.753048], [5.965131, -0.945848, 20.659217], [5.997873, 1.816178, 0.91746], [7.993943, 3.583476, 1.771521], [7.992918, 0.931918, 2.717126], [5.994737, 2.695761, 3.655055], [5.99435, 0.025707, 4.345295], [5.971263, 6.17674, 15.056726], [7.973867, 8.007582, 13.782592], [5.9773, 0.87279, 13.089037], [5.978966, 7.104908, 12.143829], [7.976912, 0.001213, 11.19996], [3.98517, 6.234611, 10.335254], [5.983227, 8.003474, 9.470548], [7.981173, 0.89978, 8.526679], [7.98284, 7.131898, 7.581471], [5.986272, -0.002894, 6.887916], [7.988876, 1.827947, 5.613782], [1.97599, 3.514447, 16.325213], [1.975603, 0.844393, 17.015453], [7.963822, 2.608236, 17.953382], [7.962797, -0.043322, 18.898987], [1.972467, 1.723976, 19.753048], [7.961731, 3.518686, 20.659217], [7.994473, 6.280712, 0.91746], [2.004143, 8.04801, 1.771521], [2.003118, 5.396451, 2.717126], [7.991337, 7.160294, 3.655055], [7.99095, 4.490241, 4.345295], [7.967863, 1.712207, 15.056726], [1.984067, 3.543048, 13.782592], [7.9739, 5.337323, 13.089037], [7.975566, 2.640374, 12.143829], [1.987112, 4.465747, 11.19996], [5.98177, 1.770077, 10.335254], [7.979827, 3.538941, 9.470548], [1.991373, 5.364313, 8.526679], [1.99304, 2.667364, 7.581471], [7.982872, 4.461639, 6.887916], [1.999076, 6.292481, 5.613782]]}}, {"cell": "Σ5(210) tilt boundary with one Sr", "site": "in place of one Al, 1.3 Å from site 1, with like sites only 2.54 Å apart, 20 neighbours at 3.08–4.21 Å and the next at 4.77", "energy_from_the_grain_eV": -2.549, "k_mesh": [6, 6, 3], "energy_eV": -50565.579974734166, "stress_GPa": [[-0.0742, -0.002, -0.0057], [-0.002, -0.5463, -0.0684], [-0.0057, -0.0684, -1.5295]], "total_site_moment_bohr_magnetons": 0.0, "start_made_by": "relaxation in the learned potential PET-OMat", "start_angstrom": {"symbols": ["Al", "Al", "Al", "Al", "Al", "Al", "Al", "Al", "Al", "Al", "Al", "Al", "Al", "Al", "Al", "Al", "Al", "Al", "Al", "Al", "Al", "Al", "Al", "Al", "Al", "Al", "Al", "Al", "Al", "Al", "Al", "Al", "Al", "Al", "Al", "Al", "Al", "Al", "Al", "Al", "Al", "Al", "Al", "Al", "Al", "Al", "Al", "Al", "Al", "Al", "Al", "Al", "Al", "Al", "Sr", "Al", "Al", "Al", "Al", "Al", "Al", "Al", "Al", "Al", "Al", "Al", "Al", "Al", "Al", "Al", "Al", "Al", "Al", "Al", "Al", "Al", "Al", "Al", "Al", "Al", "Al", "Al", "Al", "Al", "Al", "Al", "Al", "Al"], "cell": [[7.9864, 0.0, 0.0], [0.0, 8.929067, 0.0], [1.963323, -0.967316, 20.647925]], "positions": [[3.967007, 7.933409, 16.329906], [3.968627, 5.265097, 16.997734], [1.969151, 7.026198, 17.95228], [1.971187, 4.387567, 18.884407], [3.967689, 6.147128, 19.728882], [9.955637, -0.999535, 20.654468], [2.003333, 1.754907, 0.870904], [3.997858, 3.551344, 1.678033], [3.996268, 0.840038, 2.756997], [1.999663, 2.708163, 3.429641], [1.993929, -0.101929, 4.344903], [1.9728, 6.142359, 15.080919], [3.9871, 7.970089, 13.794326], [1.988538, 0.834277, 13.115025], [1.992552, 7.070234, 12.177593], [3.98464, -0.045353, 11.215826], [7.959347, 6.21491, 10.36386], [1.996807, 7.984024, 9.512851], [3.992508, 0.817468, 8.509447], [4.046589, 7.076232, 7.568452], [1.995521, -0.108175, 6.905589], [3.436538, 2.033585, 5.615806], [5.965872, 3.48075, 16.336247], [5.968491, 0.797072, 16.984486], [3.968318, 2.560895, 17.930605], [3.969704, -0.09407, 18.886001], [5.955933, 1.675448, 19.702265], [3.966815, 3.490752, 20.607659], [4.024384, 6.254442, 0.901322], [5.992715, 8.045546, 1.912715], [5.990607, 5.310868, 2.686604], [4.045767, 7.090185, 3.682312], [3.876239, 4.473554, 4.294415], [3.962988, 1.681279, 15.071845], [5.982897, 3.522186, 13.8118], [3.986807, 5.312083, 13.12592], [3.97968, 2.599998, 12.205434], [5.984177, 4.44683, 11.266494], [1.992808, 1.726549, 10.397429], [3.985742, 3.514838, 9.574747], [5.988632, 5.283722, 8.568061], [5.991113, 3.410253, 5.614661], [3.869695, 4.46136, 6.953095], [5.990986, 6.004916, 5.627891], [7.96392, 7.919828, 16.310865], [7.963087, 5.26622, 17.01916], [5.966571, 7.02745, 17.946573], [5.965186, 4.38977, 18.884383], [7.959693, 6.163337, 19.770126], [5.963529, -0.999995, 20.654956], [5.995706, 1.726267, 0.763085], [7.992487, 3.552341, 1.67792], [7.988427, 0.839876, 2.75372], [5.993297, 2.569464, 3.285046], [5.988424, 0.154398, 5.626673], [5.973626, 6.150168, 15.066949], [7.974948, 7.971111, 13.781633], [5.978479, 0.828816, 13.180793], [5.98168, 7.096369, 12.128808], [7.985541, -0.046167, 11.21049], [4.013924, 6.213682, 10.36458], [5.987436, 8.009977, 9.350646], [7.984538, 0.818378, 8.509526], [7.932916, 7.075651, 7.56981], [5.987856, 2.539688, 7.992145], [8.547199, 2.037665, 5.609559], [1.970569, 3.475805, 16.335295], [1.970689, 0.794675, 16.998101], [7.959857, 2.561517, 17.93008], [7.959239, -0.102168, 18.841196], [1.978092, 1.675627, 19.705628], [7.959192, 3.485305, 20.599365], [7.965392, 6.255011, 0.901106], [2.001546, 8.01815, 1.740597], [1.998778, 5.427193, 2.615613], [7.933886, 7.090384, 3.681435], [8.099476, 4.474398, 4.292337], [7.977611, 1.675576, 15.068844], [1.986464, 3.519098, 13.808434], [7.974833, 5.31286, 13.118317], [7.986699, 2.598183, 12.203492], [1.991962, 4.453382, 11.262453], [5.985415, 1.689142, 10.520218], [7.987841, 3.515991, 9.572877], [1.995932, 5.411042, 8.641405], [1.996067, 2.685951, 7.811239], [8.111489, 4.461994, 6.951225], [1.997469, 6.240331, 5.620769]]}, "relaxed_by_dft_angstrom": {"symbols": ["Al", "Al", "Al", "Al", "Al", "Al", "Al", "Al", "Al", "Al", "Al", "Al", "Al", "Al", "Al", "Al", "Al", "Al", "Al", "Al", "Al", "Al", "Al", "Al", "Al", "Al", "Al", "Al", "Al", "Al", "Al", "Al", "Al", "Al", "Al", "Al", "Al", "Al", "Al", "Al", "Al", "Al", "Al", "Al", "Al", "Al", "Al", "Al", "Al", "Al", "Al", "Al", "Al", "Al", "Sr", "Al", "Al", "Al", "Al", "Al", "Al", "Al", "Al", "Al", "Al", "Al", "Al", "Al", "Al", "Al", "Al", "Al", "Al", "Al", "Al", "Al", "Al", "Al", "Al", "Al", "Al", "Al", "Al", "Al", "Al", "Al", "Al", "Al"], "cell": [[7.9864, 0.0, 0.0], [0.0, 8.929067, 0.0], [1.963323, -0.967316, 20.647925]], "positions": [[3.969352, 7.92479, 16.326223], [3.968701, 5.257753, 16.997478], [1.973206, 7.025207, 17.943384], [1.971814, 4.391952, 18.881948], [3.967804, 6.152948, 19.728311], [9.951065, -0.998299, 20.642517], [2.00357, 1.75512, 0.844972], [3.998473, 3.545335, 1.671053], [4.004475, 0.842635, 2.719653], [2.000912, 2.693997, 3.398383], [2.002619, -0.072091, 4.336893], [1.975765, 6.130618, 15.077751], [3.979877, 7.961405, 13.797276], [1.988818, 0.833924, 13.124549], [1.991099, 7.072988, 12.173213], [3.990871, -0.043727, 11.228513], [7.957762, 6.208964, 10.3753], [1.990901, 7.984025, 9.516882], [3.995148, 0.82091, 8.542116], [4.02205, 7.079367, 7.612017], [1.98894, -0.08166, 6.911107], [3.413486, 2.067261, 5.618621], [5.96897, 3.475295, 16.335804], [5.966806, 0.792779, 16.977562], [3.969606, 2.563984, 17.925647], [3.969557, -0.091781, 18.876604], [5.956899, 1.679372, 19.687525], [3.967657, 3.488053, 20.605651], [4.025497, 6.247172, 0.892557], [5.994891, 8.035458, 1.881832], [5.994327, 5.323946, 2.684882], [4.030328, 7.092091, 3.643121], [3.884979, 4.474071, 4.292722], [3.968314, 1.677143, 15.06855], [5.984341, 3.5172, 13.812214], [3.985043, 5.308204, 13.122861], [3.977801, 2.598045, 12.224767], [5.982174, 4.443525, 11.263941], [1.991231, 1.723043, 10.423623], [3.984801, 3.510854, 9.58775], [5.984792, 5.30194, 8.566762], [5.989662, 3.381934, 5.632069], [3.879617, 4.461156, 6.956852], [5.989778, 6.003368, 5.626809], [7.963782, 7.91618, 16.312656], [7.965121, 5.262881, 17.014776], [5.963847, 7.024275, 17.939727], [5.964133, 4.392783, 18.882523], [7.959889, 6.163929, 19.751011], [5.969276, -0.999047, 20.642171], [5.996556, 1.729235, 0.76145], [7.99299, 3.547409, 1.671306], [7.985768, 0.842828, 2.720367], [5.996137, 2.587789, 3.260493], [5.991267, 0.156512, 5.621394], [5.97621, 6.141096, 15.073496], [7.982981, 7.963873, 13.788203], [5.979032, 0.82613, 13.174333], [5.981684, 7.093615, 12.150697], [7.975285, -0.0424, 11.225218], [4.010803, 6.208029, 10.374377], [5.984718, 8.000431, 9.390943], [7.972958, 0.822529, 8.541279], [7.949877, 7.077476, 7.612525], [5.98366, 2.566598, 7.997331], [8.567508, 2.068179, 5.611352], [1.970554, 3.467974, 16.337119], [1.973829, 0.789779, 16.989934], [7.961651, 2.564215, 17.928793], [7.960038, -0.095584, 18.840951], [1.978256, 1.679155, 19.689484], [7.959606, 3.480711, 20.602104], [7.966123, 6.247541, 0.890964], [2.002345, 8.016017, 1.73869], [2.00074, 5.410697, 2.610645], [7.957101, 7.092897, 3.642483], [8.101229, 4.475536, 4.294309], [7.977415, 1.671475, 15.070222], [1.985424, 3.513761, 13.815417], [7.976673, 5.310442, 13.117574], [7.986868, 2.597969, 12.221945], [1.990776, 4.451963, 11.265139], [5.982479, 1.69611, 10.519247], [7.98443, 3.510087, 9.588637], [1.992031, 5.389716, 8.639211], [1.992017, 2.668257, 7.848343], [8.095455, 4.459265, 6.957025], [1.998324, 6.266649, 5.623203]]}}, {"cell": "Σ5(210) tilt boundary with one Sr", "site": "in place of one Al, 0.1 Å from site 2, 12 neighbours at 3.10–3.18 Å and the next at 3.92", "energy_from_the_grain_eV": -2.113, "k_mesh": [6, 6, 3], "energy_eV": -50565.08749273168, "stress_GPa": [[0.1097, 0.0025, -0.0376], [0.0025, -0.2522, -0.0465], [-0.0376, -0.0465, -1.9236]], "total_site_moment_bohr_magnetons": 0.0, "start_made_by": "relaxation in the learned potential PET-OMat", "start_angstrom": {"symbols": ["Al", "Al", "Al", "Al", "Al", "Al", "Al", "Al", "Al", "Al", "Al", "Al", "Al", "Al", "Al", "Al", "Al", "Al", "Al", "Al", "Al", "Al", "Al", "Al", "Al", "Al", "Al", "Al", "Al", "Al", "Al", "Al", "Al", "Al", "Al", "Al", "Al", "Al", "Al", "Al", "Al", "Al", "Al", "Sr", "Al", "Al", "Al", "Al", "Al", "Al", "Al", "Al", "Al", "Al", "Al", "Al", "Al", "Al", "Al", "Al", "Al", "Al", "Al", "Al", "Al", "Al", "Al", "Al", "Al", "Al", "Al", "Al", "Al", "Al", "Al", "Al", "Al", "Al", "Al", "Al", "Al", "Al", "Al", "Al", "Al", "Al", "Al", "Al"], "cell": [[7.9864, 0.0, 0.0], [0.0, 8.929067, 0.0], [1.963323, -0.967316, 20.647925]], "positions": [[3.968732, 7.984386, 16.331245], [3.969303, 5.308495, 16.985985], [1.971552, 7.075284, 17.923459], [1.968338, 4.425006, 18.861542], [3.966264, 6.198423, 19.705156], [9.948459, -0.936093, 20.60281], [2.002468, 1.80332, 0.853648], [4.005515, 3.556286, 1.71879], [4.018927, 0.941275, 2.672491], [1.999182, 2.58596, 3.538608], [1.996375, 0.00865, 4.337994], [1.977089, 6.190323, 15.074008], [3.985217, 8.024145, 13.814737], [1.988437, 0.878727, 13.153332], [1.991057, 7.118587, 12.204445], [3.998923, 0.016109, 11.265295], [7.972733, 6.250421, 10.453419], [1.99525, 8.048955, 9.561011], [4.016255, 0.922388, 8.589303], [3.920178, 7.147453, 7.769042], [1.99697, 0.003688, 6.916582], [3.903572, 1.813355, 5.624124], [5.969212, 3.521095, 16.32707], [5.966974, 0.847387, 16.991014], [3.968097, 2.603756, 17.916378], [3.967005, -0.034652, 18.861743], [5.965549, 1.726006, 19.710706], [3.965914, 3.502537, 20.570012], [4.014421, 6.293201, 0.815863], [5.994013, 8.067769, 1.727271], [5.991753, 5.353487, 2.599651], [3.9221, 7.15853, 3.479605], [3.733448, 4.430784, 4.30022], [3.975332, 1.729386, 15.076942], [5.981067, 3.551553, 13.809678], [3.985732, 5.344778, 13.151011], [3.989829, 2.645901, 12.194557], [5.984921, 4.466518, 11.271317], [1.993948, 1.762677, 10.419638], [3.997614, 3.525024, 9.536333], [5.989346, 5.334223, 8.652254], [5.987893, 2.784052, 7.467379], [3.744099, 4.415052, 6.947916], [5.992507, 6.066699, 5.622591], [7.960825, 7.988206, 16.333199], [7.962338, 5.31291, 16.988212], [5.962634, 7.07518, 17.925219], [5.966021, 4.424589, 18.859682], [7.959586, 6.202864, 19.695042], [5.969437, -0.935377, 20.601602], [5.99584, 1.824286, 0.892726], [7.98446, 3.556927, 1.718877], [7.965368, 0.942298, 2.674104], [5.989303, 2.803293, 3.789455], [5.988405, 0.113757, 4.329208], [5.970779, 6.196748, 15.074576], [7.978979, 8.022886, 13.815172], [5.98159, 0.884223, 13.142751], [5.984076, 7.122403, 12.208152], [7.972767, 0.015734, 11.264728], [4.000438, 6.251316, 10.452391], [5.988301, 8.028958, 9.523401], [7.961736, 0.925245, 8.587115], [8.058473, 7.148474, 7.77099], [5.989088, 0.100885, 6.920465], [8.079637, 1.81163, 5.622543], [1.967656, 3.519988, 16.33161], [1.970993, 0.846698, 16.990477], [7.9605, 2.606598, 17.92927], [7.960899, -0.030461, 18.872522], [1.967703, 1.725829, 19.711466], [7.958917, 3.51164, 20.595572], [7.975385, 6.292949, 0.815487], [2.001203, 8.083561, 1.695634], [1.998724, 5.383967, 2.48925], [8.058724, 7.159088, 3.478847], [8.242298, 4.42959, 4.300027], [7.965406, 1.728793, 15.077767], [1.988703, 3.545433, 13.814409], [7.975782, 5.343861, 13.151296], [7.978083, 2.644053, 12.195639], [1.991699, 4.460207, 11.294708], [5.986503, 1.783678, 10.380314], [7.978954, 3.523869, 9.538586], [1.996013, 5.368788, 8.754697], [1.999017, 2.579156, 7.716089], [8.235398, 4.409862, 6.950695], [1.990296, 6.37981, 5.627281]]}, "relaxed_by_dft_angstrom": {"symbols": ["Al", "Al", "Al", "Al", "Al", "Al", "Al", "Al", "Al", "Al", "Al", "Al", "Al", "Al", "Al", "Al", "Al", "Al", "Al", "Al", "Al", "Al", "Al", "Al", "Al", "Al", "Al", "Al", "Al", "Al", "Al", "Al", "Al", "Al", "Al", "Al", "Al", "Al", "Al", "Al", "Al", "Al", "Al", "Sr", "Al", "Al", "Al", "Al", "Al", "Al", "Al", "Al", "Al", "Al", "Al", "Al", "Al", "Al", "Al", "Al", "Al", "Al", "Al", "Al", "Al", "Al", "Al", "Al", "Al", "Al", "Al", "Al", "Al", "Al", "Al", "Al", "Al", "Al", "Al", "Al", "Al", "Al", "Al", "Al", "Al", "Al", "Al", "Al"], "cell": [[7.9864, 0.0, 0.0], [0.0, 8.929067, 0.0], [1.963323, -0.967316, 20.647925]], "positions": [[3.971251, 7.96996, 16.334066], [3.969835, 5.29602, 16.984885], [1.972003, 7.066613, 17.926202], [1.971572, 4.417745, 18.85968], [3.967184, 6.194169, 19.704921], [9.943923, -0.940321, 20.60477], [2.001973, 1.811615, 0.856537], [4.000834, 3.563723, 1.711981], [4.00563, 0.938866, 2.658896], [1.999227, 2.622408, 3.551429], [2.000081, 0.024435, 4.333802], [1.9811, 6.171645, 15.078406], [3.985386, 8.020294, 13.814112], [1.988319, 0.87919, 13.134801], [1.989495, 7.118895, 12.207175], [4.002207, 0.021341, 11.262152], [7.969961, 6.249903, 10.455035], [1.992015, 8.044845, 9.572909], [3.99565, 0.914812, 8.597324], [3.911356, 7.14232, 7.800618], [1.992898, 0.005114, 6.912796], [3.934659, 1.857301, 5.625218], [5.966236, 3.499264, 16.330858], [5.968878, 0.833341, 16.994237], [3.968717, 2.594618, 17.926355], [3.967966, -0.041476, 18.872754], [5.966681, 1.724291, 19.70634], [3.967185, 3.506026, 20.584972], [4.010843, 6.285158, 0.81833], [5.995072, 8.05301, 1.740938], [5.993923, 5.360524, 2.595232], [3.91967, 7.162938, 3.453141], [3.79849, 4.43726, 4.294887], [3.978109, 1.712666, 15.079318], [5.982655, 3.542476, 13.815446], [3.983205, 5.341663, 13.149631], [3.988239, 2.648449, 12.200136], [5.983416, 4.465744, 11.270841], [1.991252, 1.776123, 10.418035], [3.991795, 3.530168, 9.54283], [5.985017, 5.340682, 8.658031], [5.98679, 2.765982, 7.572605], [3.789031, 4.420756, 6.944187], [5.990259, 6.181901, 5.627061], [7.961564, 7.970794, 16.331357], [7.964361, 5.295361, 16.988692], [5.965019, 7.065024, 17.925503], [5.964306, 4.419384, 18.860515], [7.960098, 6.195977, 19.69934], [5.974903, -0.940008, 20.604305], [5.995288, 1.8145, 0.88074], [7.987918, 3.564043, 1.712756], [7.982915, 0.938459, 2.657777], [5.993702, 2.782957, 3.680184], [5.994125, 0.147329, 4.318046], [5.972238, 6.17091, 15.076083], [7.97829, 8.018531, 13.812956], [5.980178, 0.880293, 13.135262], [5.982958, 7.117493, 12.21046], [7.964675, 0.021185, 11.26152], [3.998595, 6.249591, 10.455007], [5.984785, 8.019779, 9.514218], [7.975623, 0.915654, 8.597286], [8.061444, 7.142564, 7.80313], [5.98705, 0.138167, 6.930231], [8.047062, 1.858116, 5.619461], [1.973342, 3.4977, 16.329166], [1.971861, 0.833021, 16.994465], [7.961887, 2.595764, 17.923405], [7.961122, -0.037043, 18.871277], [1.967377, 1.724531, 19.708323], [7.958959, 3.50671, 20.596314], [7.97988, 6.284119, 0.817743], [2.001162, 8.07675, 1.688175], [2.000559, 5.375072, 2.531011], [8.066613, 7.163481, 3.454583], [8.186973, 4.437857, 4.297244], [7.968487, 1.714942, 15.075791], [1.986543, 3.54128, 13.813055], [7.978038, 5.342043, 13.148285], [7.976763, 2.646361, 12.199067], [1.989439, 4.468268, 11.284299], [5.984265, 1.783435, 10.389262], [7.978253, 3.530763, 9.541453], [1.993382, 5.353494, 8.718575], [1.994215, 2.600793, 7.70007], [8.185833, 4.419753, 6.945263], [1.99847, 6.397646, 5.621898]]}}, {"cell": "Σ5(210) tilt boundary with one Sr", "site": "in place of one Al, 0.8 Å from site 3, 18 neighbours at 3.04–4.09 Å and the next at 4.64", "energy_from_the_grain_eV": -1.934, "k_mesh": [6, 6, 3], "energy_eV": -50564.991353567086, "stress_GPa": [[-0.0867, 0.0084, -0.0114], [0.0084, -0.6702, 0.2989], [-0.0114, 0.2989, -1.3026]], "total_site_moment_bohr_magnetons": 0.0, "start_made_by": "relaxation in the learned potential PET-OMat", "start_angstrom": {"symbols": ["Al", "Al", "Al", "Al", "Al", "Al", "Al", "Al", "Al", "Al", "Al", "Al", "Al", "Al", "Al", "Al", "Al", "Al", "Al", "Al", "Al", "Al", "Al", "Sr", "Al", "Al", "Al", "Al", "Al", "Al", "Al", "Al", "Al", "Al", "Al", "Al", "Al", "Al", "Al", "Al", "Al", "Al", "Al", "Al", "Al", "Al", "Al", "Al", "Al", "Al", "Al", "Al", "Al", "Al", "Al", "Al", "Al", "Al", "Al", "Al", "Al", "Al", "Al", "Al", "Al", "Al", "Al", "Al", "Al", "Al", "Al", "Al", "Al", "Al", "Al", "Al", "Al", "Al", "Al", "Al", "Al", "Al", "Al", "Al", "Al", "Al", "Al", "Al"], "cell": [[7.9864, 0.0, 0.0], [0.0, 8.929067, 0.0], [1.963323, -0.967316, 20.647925]], "positions": [[3.467127, 7.736044, 16.373486], [3.888377, 5.241305, 17.150206], [1.973451, 6.874733, 18.357152], [1.97363, 4.257603, 18.998837], [4.019388, 6.096762, 19.899925], [9.954962, -0.984568, 20.803544], [2.007032, 1.749248, 0.938482], [3.997353, 3.507377, 1.794033], [3.994956, 0.872537, 2.746754], [2.002252, 2.642506, 3.680076], [2.003551, -0.016951, 4.382296], [1.98844, 6.101274, 14.875444], [4.01985, 8.133623, 13.864164], [1.990686, 0.917487, 12.921371], [1.992309, 7.186649, 12.153773], [4.00623, 0.064118, 11.186831], [7.983598, 6.318945, 10.315356], [1.996165, 8.070587, 9.467779], [3.993544, 0.9664, 8.524291], [3.995547, 7.192535, 7.571929], [1.998386, 0.05358, 6.909183], [3.995702, 1.82332, 5.634957], [5.963736, 3.726507, 16.367088], [5.979143, 0.574208, 16.275392], [3.987301, 2.586514, 17.936087], [3.970386, -0.129355, 18.874233], [5.95895, 1.63337, 19.714955], [3.971357, 3.426616, 20.715769], [3.998173, 6.198484, 1.028145], [5.991158, 7.988626, 1.843933], [5.997226, 5.333714, 2.77145], [3.99395, 7.106155, 3.723714], [3.992006, 4.428588, 4.366127], [3.662712, 1.965282, 14.812426], [5.981716, 3.587259, 13.804195], [4.045758, 5.453638, 13.052729], [3.993333, 2.754542, 12.078217], [5.985467, 4.549579, 11.186351], [1.994207, 1.847223, 10.291452], [3.996039, 3.613537, 9.443062], [5.988922, 5.431698, 8.524193], [5.990322, 2.722125, 7.564805], [4.000492, 4.519612, 6.894354], [5.99496, 6.290159, 5.64044], [8.465147, 7.708855, 16.371244], [8.036753, 5.234746, 17.168828], [5.959361, 6.913117, 17.997935], [5.958975, 4.352722, 19.004702], [7.905689, 6.097814, 19.90027], [5.960638, -0.999938, 20.717183], [5.987306, 1.749422, 0.937801], [7.990438, 3.508052, 1.808522], [7.989032, 0.889078, 2.787393], [5.985918, 2.643181, 3.678591], [5.981634, -0.016546, 4.379121], [5.979092, 6.25523, 15.130508], [7.94486, 8.136433, 13.858852], [5.980668, 0.972471, 13.020187], [5.983626, 7.204273, 12.130712], [7.965178, 0.064549, 11.184687], [3.991417, 6.319057, 10.316391], [5.98851, 8.067682, 9.456995], [7.985752, 0.966709, 8.52272], [7.985847, 7.194165, 7.57345], [5.9899, 0.050155, 6.904711], [7.986619, 1.826662, 5.637959], [1.965678, 3.584524, 16.278094], [1.95205, 0.954596, 17.03354], [7.932647, 2.592377, 17.957292], [7.951491, -0.135039, 18.877151], [1.970607, 1.625953, 19.793253], [7.951809, 3.42808, 20.718373], [7.990271, 6.201525, 0.981368], [2.003601, 7.98723, 1.844496], [1.993573, 5.332109, 2.769163], [7.987861, 7.110698, 3.706154], [7.986213, 4.433511, 4.371612], [8.27565, 1.967865, 14.785037], [1.987531, 3.715314, 13.658027], [7.920068, 5.456277, 13.048887], [7.974798, 2.758038, 12.070841], [1.993963, 4.564124, 11.132788], [5.987164, 1.851317, 10.296243], [7.981485, 3.614339, 9.441084], [1.997358, 5.441769, 8.498032], [1.997848, 2.729256, 7.562533], [7.98168, 4.520497, 6.897524], [1.994954, 6.289835, 5.638243]]}, "relaxed_by_dft_angstrom": {"symbols": ["Al", "Al", "Al", "Al", "Al", "Al", "Al", "Al", "Al", "Al", "Al", "Al", "Al", "Al", "Al", "Al", "Al", "Al", "Al", "Al", "Al", "Al", "Al", "Sr", "Al", "Al", "Al", "Al", "Al", "Al", "Al", "Al", "Al", "Al", "Al", "Al", "Al", "Al", "Al", "Al", "Al", "Al", "Al", "Al", "Al", "Al", "Al", "Al", "Al", "Al", "Al", "Al", "Al", "Al", "Al", "Al", "Al", "Al", "Al", "Al", "Al", "Al", "Al", "Al", "Al", "Al", "Al", "Al", "Al", "Al", "Al", "Al", "Al", "Al", "Al", "Al", "Al", "Al", "Al", "Al", "Al", "Al", "Al", "Al", "Al", "Al", "Al", "Al"], "cell": [[7.9864, 0.0, 0.0], [0.0, 8.929067, 0.0], [1.963323, -0.967316, 20.647925]], "positions": [[3.516631, 7.706801, 16.366588], [3.90492, 5.236057, 17.16769], [1.969289, 6.910526, 18.311961], [1.966731, 4.301564, 19.003297], [4.001708, 6.105181, 19.892586], [9.951876, -0.994812, 20.766636], [2.011951, 1.730968, 0.93821], [3.995103, 3.494608, 1.797316], [3.99717, 0.867384, 2.754176], [2.000133, 2.642377, 3.682166], [1.998939, -0.011147, 4.384955], [1.988417, 6.093413, 14.867612], [4.024005, 8.152443, 13.854947], [1.992302, 0.935445, 12.915908], [1.993938, 7.197515, 12.154343], [4.004469, 0.071057, 11.18375], [7.98016, 6.319667, 10.316951], [1.994113, 8.073122, 9.473411], [3.990785, 0.9656, 8.514367], [3.992021, 7.194318, 7.582326], [1.996351, 0.054789, 6.909797], [3.99746, 1.836507, 5.630408], [5.95789, 3.701254, 16.36818], [5.97649, 0.579738, 16.302719], [3.973017, 2.5896, 17.982242], [3.969765, -0.128649, 18.891605], [5.96126, 1.63081, 19.738199], [3.971398, 3.429781, 20.714585], [3.995556, 6.192073, 1.01917], [5.990269, 7.97847, 1.844009], [5.997297, 5.325517, 2.767594], [3.996036, 7.109354, 3.719752], [3.999123, 4.432057, 4.366418], [3.684009, 1.968682, 14.812719], [5.985505, 3.585978, 13.798156], [4.042887, 5.45776, 13.037555], [3.992959, 2.754561, 12.076547], [5.985654, 4.554218, 11.181124], [1.99387, 1.847732, 10.28409], [3.99438, 3.616481, 9.443411], [5.986731, 5.432606, 8.509025], [5.986869, 2.729904, 7.556015], [3.99047, 4.528814, 6.892714], [5.990097, 6.29994, 5.642014], [8.420675, 7.697359, 16.360406], [8.016749, 5.236872, 17.17043], [5.959589, 6.931889, 18.032534], [5.95862, 4.348725, 19.000931], [7.918633, 6.102771, 19.892657], [5.960751, -1.01724, 20.707559], [5.980373, 1.732763, 0.941811], [7.989683, 3.49271, 1.79822], [7.990596, 0.87995, 2.769059], [5.993683, 2.643057, 3.683126], [5.996239, -0.012611, 4.383034], [5.973366, 6.223664, 15.109215], [7.943639, 8.149263, 13.849719], [5.986316, 0.977856, 12.988058], [5.985222, 7.210365, 12.141237], [7.968571, 0.072353, 11.184961], [3.993335, 6.319888, 10.313183], [5.986747, 8.066165, 9.467366], [7.983621, 0.966918, 8.515211], [7.98235, 7.197667, 7.583033], [5.985354, 0.052718, 6.908237], [7.985264, 1.833465, 5.640972], [1.964907, 3.5726, 16.305753], [1.962423, 0.917818, 17.035515], [7.947248, 2.594424, 17.987939], [7.953475, -0.131885, 18.893736], [1.96644, 1.629989, 19.775022], [7.946968, 3.429444, 20.717894], [7.990408, 6.19915, 0.988157], [2.00216, 7.978146, 1.844929], [1.99673, 5.324158, 2.771494], [7.989402, 7.112407, 3.712665], [7.988727, 4.426463, 4.368613], [8.267785, 1.960076, 14.791716], [1.991204, 3.712361, 13.675894], [7.92726, 5.455246, 13.038525], [7.979821, 2.755223, 12.070474], [1.994423, 4.562216, 11.140201], [5.986523, 1.851341, 10.281313], [7.979908, 3.617671, 9.441803], [1.994745, 5.442678, 8.504981], [1.995765, 2.728444, 7.564107], [7.98551, 4.531948, 6.894193], [1.999303, 6.298733, 5.644359]]}}, {"cell": "Σ5(210) tilt boundary with one Sr", "site": "interstitial, 15 neighbours at 3.04–3.46 Å and the next at 4.04", "energy_from_the_grain_eV": -1.792, "k_mesh": [6, 6, 3], "energy_eV": -51105.10384008086, "stress_GPa": [[-0.7911, 0.0056, -0.0214], [0.0056, -1.5885, -0.3569], [-0.0214, -0.3569, -2.332]], "total_site_moment_bohr_magnetons": 0.0, "start_made_by": "relaxation in the learned potential PET-OMat", "start_angstrom": {"symbols": ["Al", "Al", "Al", "Al", "Al", "Al", "Al", "Al", "Al", "Al", "Al", "Al", "Al", "Al", "Al", "Al", "Al", "Al", "Al", "Al", "Al", "Al", "Al", "Al", "Al", "Al", "Al", "Al", "Al", "Al", "Al", "Al", "Al", "Al", "Al", "Al", "Al", "Al", "Al", "Al", "Al", "Al", "Al", "Al", "Al", "Al", "Al", "Al", "Al", "Al", "Al", "Al", "Al", "Al", "Al", "Al", "Al", "Al", "Al", "Al", "Al", "Al", "Al", "Al", "Al", "Al", "Al", "Al", "Al", "Al", "Al", "Al", "Al", "Al", "Al", "Al", "Al", "Al", "Al", "Al", "Al", "Al", "Al", "Al", "Al", "Al", "Al", "Al", "Sr"], "cell": [[7.9864, 0.0, 0.0], [0.0, 8.929067, 0.0], [1.963323, -0.967316, 20.647925]], "positions": [[3.981394, 7.890236, 16.254522], [3.979477, 5.292042, 17.144855], [1.969166, 7.005066, 17.887665], [1.966728, 4.346072, 18.824563], [3.97743, 6.129576, 19.746779], [9.960243, -1.025963, 20.587269], [2.012603, 1.714218, 0.830891], [4.008257, 3.483384, 1.664476], [4.007166, 0.824033, 2.639432], [2.056633, 2.57652, 3.517294], [2.035019, -0.103261, 4.350117], [1.954379, 6.330102, 14.929451], [3.984098, 8.141219, 13.698717], [1.99055, 1.058408, 13.05322], [1.985661, 7.348744, 11.998132], [3.986739, 0.201977, 11.144422], [7.982757, 6.477332, 10.198075], [1.97436, 8.24839, 9.304199], [3.989756, 1.205253, 8.469741], [3.989566, 6.521756, 10.034856], [1.496983, 0.385464, 6.832962], [4.003455, 1.829821, 5.592377], [6.032673, 3.411707, 16.295616], [5.970663, 0.763451, 16.977521], [3.98247, 2.522575, 17.916415], [3.979791, -0.140518, 18.833768], [5.971677, 1.63157, 19.684409], [3.980511, 3.43295, 20.556365], [4.014463, 6.193377, 0.80736], [5.9917, 7.970148, 1.682446], [5.990162, 5.275792, 2.549548], [4.001202, 7.050771, 3.515539], [4.003181, 4.402403, 4.235721], [3.981623, 1.559418, 15.110362], [6.337987, 3.711459, 13.731358], [3.978878, 4.231865, 14.845233], [3.983899, 2.895745, 12.285147], [5.998155, 4.687956, 11.110531], [2.090472, 2.003054, 10.353609], [3.987801, 3.7664, 9.462743], [5.966366, 5.526644, 8.376253], [6.043079, 2.881845, 7.583012], [3.992253, 4.409403, 6.796474], [6.208824, 6.019764, 5.243064], [7.974593, 7.950068, 16.26394], [7.974621, 5.265422, 16.886398], [5.990412, 7.005197, 17.884254], [5.990892, 4.34859, 18.819741], [7.971546, 6.105807, 19.659483], [5.980188, -1.025129, 20.582668], [6.007377, 1.714204, 0.839241], [8.003573, 3.477288, 1.622452], [7.999187, 0.837769, 2.654323], [5.954582, 2.572805, 3.525527], [5.970414, -0.115322, 4.337379], [6.001453, 6.327848, 14.931875], [7.975211, 8.208189, 13.726744], [5.977077, 1.058195, 13.051942], [5.9848, 7.348717, 11.995792], [7.979982, 0.162644, 11.180533], [3.986356, 5.650054, 12.687766], [6.006121, 8.251762, 9.300933], [7.985155, 1.292384, 8.796698], [7.974435, 7.142266, 7.402137], [6.498173, 0.403588, 6.821854], [8.008438, 1.985139, 5.325856], [1.935139, 3.413386, 16.298118], [1.991623, 0.762267, 16.971195], [7.973096, 2.51326, 17.93617], [7.971986, -0.128556, 18.843628], [1.986661, 1.626489, 19.668135], [7.967171, 3.426727, 20.567593], [7.996725, 6.198963, 0.815539], [2.024678, 7.982938, 1.709834], [2.020959, 5.277781, 2.549782], [7.998502, 7.109225, 3.444929], [7.995933, 4.360748, 4.11124], [7.973129, 1.742731, 15.063137], [1.621657, 3.712546, 13.733434], [7.975497, 5.642766, 12.917051], [7.978254, 2.78428, 11.870713], [1.976135, 4.688914, 11.110465], [5.885917, 2.003347, 10.352889], [7.985071, 3.87667, 9.365086], [2.013827, 5.532995, 8.366355], [1.940097, 2.877495, 7.579473], [7.98655, 4.506336, 6.697069], [1.793491, 6.022161, 5.254897], [4.002623, 7.553147, 6.767473]]}, "relaxed_by_dft_angstrom": {"symbols": ["Al", "Al", "Al", "Al", "Al", "Al", "Al", "Al", "Al", "Al", "Al", "Al", "Al", "Al", "Al", "Al", "Al", "Al", "Al", "Al", "Al", "Al", "Al", "Al", "Al", "Al", "Al", "Al", "Al", "Al", "Al", "Al", "Al", "Al", "Al", "Al", "Al", "Al", "Al", "Al", "Al", "Al", "Al", "Al", "Al", "Al", "Al", "Al", "Al", "Al", "Al", "Al", "Al", "Al", "Al", "Al", "Al", "Al", "Al", "Al", "Al", "Al", "Al", "Al", "Al", "Al", "Al", "Al", "Al", "Al", "Al", "Al", "Al", "Al", "Al", "Al", "Al", "Al", "Al", "Al", "Al", "Al", "Al", "Al", "Al", "Al", "Al", "Al", "Sr"], "cell": [[7.9864, 0.0, 0.0], [0.0, 8.929067, 0.0], [1.963323, -0.967316, 20.647925]], "positions": [[3.978841, 7.872175, 16.260027], [3.979066, 5.278371, 17.161239], [1.967726, 7.002287, 17.893859], [1.966549, 4.335709, 18.832199], [3.975353, 6.125278, 19.7436], [9.961834, -1.032128, 20.590026], [2.013822, 1.705937, 0.830804], [4.006652, 3.471805, 1.659479], [4.007704, 0.815186, 2.650202], [2.052264, 2.573431, 3.516282], [2.033351, -0.124029, 4.346507], [1.966004, 6.286314, 14.948343], [3.986801, 8.143348, 13.703746], [1.995641, 1.071934, 13.040537], [1.990098, 7.362939, 11.996538], [3.987954, 0.216052, 11.133739], [7.981799, 6.486765, 10.179753], [1.98227, 8.261194, 9.312136], [3.989324, 1.200029, 8.474535], [3.99033, 6.520185, 10.067073], [1.546382, 0.425763, 6.8284], [4.003081, 1.866034, 5.573896], [6.036011, 3.408632, 16.284098], [5.973609, 0.754273, 16.970438], [3.978448, 2.523976, 17.895742], [3.978447, -0.134632, 18.831245], [5.966136, 1.630319, 19.671801], [3.978076, 3.422364, 20.555072], [4.015499, 6.181945, 0.806728], [5.991925, 7.960975, 1.684939], [5.993289, 5.269191, 2.548194], [4.006745, 7.042633, 3.495112], [4.004687, 4.405657, 4.23333], [3.981287, 1.546188, 15.113821], [6.311166, 3.73357, 13.714479], [3.981272, 4.229725, 14.834582], [3.986846, 2.906385, 12.255256], [5.994169, 4.699824, 11.098217], [2.078832, 2.004038, 10.347756], [3.987983, 3.776078, 9.455024], [5.980921, 5.541746, 8.382855], [6.03434, 2.895859, 7.601623], [3.989476, 4.435613, 6.797279], [6.191738, 6.01283, 5.257965], [7.971718, 7.922403, 16.26012], [7.970219, 5.248037, 16.929341], [5.986913, 7.003277, 17.895396], [5.988553, 4.338007, 18.826173], [7.970344, 6.105344, 19.667346], [5.976532, -1.029813, 20.587482], [6.003581, 1.709657, 0.8341], [8.003188, 3.470991, 1.628163], [8.000537, 0.828824, 2.652784], [5.960327, 2.574506, 3.51723], [5.98024, -0.129336, 4.334338], [5.995042, 6.28608, 14.949449], [7.978744, 8.208077, 13.72284], [5.975615, 1.071989, 13.041832], [5.984566, 7.364575, 11.995137], [7.980667, 0.182517, 11.167518], [3.988832, 5.646583, 12.709622], [5.998938, 8.26551, 9.310043], [7.983782, 1.257264, 8.764325], [7.980058, 7.192013, 7.412303], [6.447416, 0.435242, 6.818693], [8.001006, 2.004569, 5.335136], [1.923262, 3.408609, 16.287989], [1.985012, 0.752313, 16.971125], [7.970615, 2.505277, 17.929442], [7.969554, -0.131743, 18.839408], [1.988406, 1.626639, 19.66658], [7.967273, 3.418738, 20.560629], [7.994935, 6.187979, 0.815628], [2.023542, 7.968379, 1.708337], [2.0207, 5.269466, 2.545476], [7.998156, 7.090587, 3.447411], [8.000034, 4.362894, 4.128531], [7.97256, 1.735776, 15.045227], [1.655425, 3.731374, 13.716617], [7.978502, 5.64852, 12.889069], [7.979366, 2.804834, 11.897512], [1.981975, 4.699635, 11.099457], [5.897634, 2.004666, 10.346578], [7.98417, 3.850666, 9.382771], [2.000906, 5.545178, 8.378831], [1.946879, 2.894009, 7.600786], [7.986945, 4.53005, 6.724457], [1.811636, 6.012354, 5.2639], [4.001508, 7.557986, 6.764638]]}}, {"cell": "clean Σ9(221) tilt boundary", "dft_version": "0.2.0", "k_mesh": [6, 6, 2], "energy_eV": -51873.95274300951, "stress_GPa": [[0.6653, -0.0, -0.0], [-0.0, 0.4298, -0.0756], [-0.0, -0.0756, -0.1205]], "total_site_moment_bohr_magnetons": 0.0, "start_made_by": "relaxation in the learned potential PET-OMat", "start_angstrom": {"symbols": ["Al", "Al", "Al", "Al", "Al", "Al", "Al", "Al", "Al", "Al", "Al", "Al", "Al", "Al", "Al", "Al", "Al", "Al", "Al", "Al", "Al", "Al", "Al", "Al", "Al", "Al", "Al", "Al", "Al", "Al", "Al", "Al", "Al", "Al", "Al", "Al", "Al", "Al", "Al", "Al", "Al", "Al", "Al", "Al", "Al", "Al", "Al", "Al", "Al", "Al", "Al", "Al", "Al", "Al", "Al", "Al", "Al", "Al", "Al", "Al", "Al", "Al", "Al", "Al", "Al", "Al", "Al", "Al", "Al", "Al", "Al", "Al", "Al", "Al", "Al", "Al", "Al", "Al", "Al", "Al", "Al", "Al", "Al", "Al", "Al", "Al", "Al", "Al", "Al", "Al", "Al", "Al", "Al", "Al", "Al", "Al"], "cell": [[8.470856, 0.0, 0.0], [0.0, 8.470856, 0.0], [-0.0, -1.976533, 22.169873]], "positions": [[0.696981, 6.234235, 17.330133], [2.10879, 0.186205, 16.924385], [0.696981, 1.96728, 18.621892], [2.10879, 4.391044, 18.980704], [0.696981, -1.683618, 19.920353], [2.10879, 0.587889, 20.543976], [0.696981, 2.988031, 21.191383], [2.10879, 5.304702, 21.759375], [0.696981, 1.185464, 0.437215], [2.10879, 3.502134, 1.005208], [0.696981, 5.902277, 1.652615], [2.10879, 8.173784, 2.276238], [0.696981, 2.099122, 3.215887], [2.10879, 4.522885, 3.574698], [0.696981, 6.30396, 5.272205], [2.10879, 0.255931, 4.866457], [0.696981, 2.575184, 16.034259], [2.10879, 4.859469, 15.412936], [0.696981, -1.197228, 14.764753], [2.10879, 1.113983, 14.130154], [0.696981, 3.473735, 13.374828], [2.10879, 5.840253, 12.779496], [0.696981, -0.286709, 12.099228], [2.10879, 2.048191, 11.437266], [0.696981, 4.441974, 10.759324], [2.10879, 6.776875, 10.097363], [0.696981, 0.649913, 9.417095], [2.10879, 3.016431, 8.821762], [0.696981, 5.376183, 8.066436], [2.10879, 7.687393, 7.431838], [0.696981, 1.630697, 6.783655], [2.10879, 3.914982, 6.162332], [3.5206, 6.234235, 17.330133], [4.932409, 0.186205, 16.924385], [3.5206, 1.96728, 18.621892], [4.932409, 4.391044, 18.980704], [3.5206, -1.683618, 19.920353], [4.932409, 0.587889, 20.543976], [3.5206, 2.988031, 21.191383], [4.932409, 5.304702, 21.759375], [3.5206, 1.185464, 0.437215], [4.932409, 3.502134, 1.005208], [3.5206, 5.902277, 1.652615], [4.932409, 8.173784, 2.276238], [3.5206, 2.099122, 3.215887], [4.932409, 4.522885, 3.574698], [3.5206, 6.30396, 5.272205], [4.932409, 0.255931, 4.866457], [3.5206, 2.575184, 16.034259], [4.932409, 4.859469, 15.412936], [3.5206, -1.197228, 14.764753], [4.932409, 1.113983, 14.130154], [3.5206, 3.473735, 13.374828], [4.932409, 5.840253, 12.779496], [3.5206, -0.286709, 12.099228], [4.932409, 2.048191, 11.437266], [3.5206, 4.441974, 10.759324], [4.932409, 6.776875, 10.097363], [3.5206, 0.649913, 9.417095], [4.932409, 3.016431, 8.821762], [3.5206, 5.376183, 8.066436], [4.932409, 7.687393, 7.431838], [3.5206, 1.630697, 6.783655], [4.932409, 3.914982, 6.162332], [6.344218, 6.234235, 17.330133], [7.756028, 0.186205, 16.924385], [6.344218, 1.96728, 18.621892], [7.756028, 4.391044, 18.980704], [6.344218, -1.683618, 19.920353], [7.756028, 0.587889, 20.543976], [6.344218, 2.988031, 21.191383], [7.756028, 5.304702, 21.759375], [6.344218, 1.185464, 0.437215], [7.756028, 3.502134, 1.005208], [6.344218, 5.902277, 1.652615], [7.756028, 8.173784, 2.276238], [6.344218, 2.099122, 3.215887], [7.756028, 4.522885, 3.574698], [6.344218, 6.30396, 5.272205], [7.756028, 0.255931, 4.866457], [6.344218, 2.575184, 16.034259], [7.756028, 4.859469, 15.412936], [6.344218, -1.197228, 14.764753], [7.756028, 1.113983, 14.130154], [6.344218, 3.473735, 13.374828], [7.756028, 5.840253, 12.779496], [6.344218, -0.286709, 12.099228], [7.756028, 2.048191, 11.437266], [6.344218, 4.441974, 10.759324], [7.756028, 6.776875, 10.097363], [6.344218, 0.649913, 9.417095], [7.756028, 3.016431, 8.821762], [6.344218, 5.376183, 8.066436], [7.756028, 7.687393, 7.431838], [6.344218, 1.630697, 6.783655], [7.756028, 3.914982, 6.162332]]}, "relaxed_by_dft_angstrom": {"symbols": ["Al", "Al", "Al", "Al", "Al", "Al", "Al", "Al", "Al", "Al", "Al", "Al", "Al", "Al", "Al", "Al", "Al", "Al", "Al", "Al", "Al", "Al", "Al", "Al", "Al", "Al", "Al", "Al", "Al", "Al", "Al", "Al", "Al", "Al", "Al", "Al", "Al", "Al", "Al", "Al", "Al", "Al", "Al", "Al", "Al", "Al", "Al", "Al", "Al", "Al", "Al", "Al", "Al", "Al", "Al", "Al", "Al", "Al", "Al", "Al", "Al", "Al", "Al", "Al", "Al", "Al", "Al", "Al", "Al", "Al", "Al", "Al", "Al", "Al", "Al", "Al", "Al", "Al", "Al", "Al", "Al", "Al", "Al", "Al", "Al", "Al", "Al", "Al", "Al", "Al", "Al", "Al", "Al", "Al", "Al", "Al"], "cell": [[8.470856, 0.0, 0.0], [0.0, 8.470856, 0.0], [0.0, -1.976533, 22.169873]], "positions": [[0.696981, 6.229001, 17.336479], [2.10879, 0.177222, 16.872557], [0.696981, 1.940327, 18.605692], [2.10879, 4.371226, 19.00581], [0.696981, -1.684727, 19.921226], [2.10879, 0.599334, 20.554629], [0.696981, 2.985345, 21.175423], [2.10879, 5.308832, 21.767718], [0.696981, 1.181334, 0.428872], [2.10879, 3.50482, 1.021167], [0.696981, 5.890831, 1.641961], [2.10879, 8.174893, 2.275364], [0.696981, 2.118939, 3.190781], [2.10879, 4.549839, 3.590899], [0.696981, 6.312944, 5.324033], [2.10879, 0.261165, 4.860111], [0.696981, 2.576846, 16.02574], [2.10879, 4.871409, 15.406802], [0.696981, -1.206397, 14.759712], [2.10879, 1.113511, 14.11714], [0.696981, 3.477314, 13.383515], [2.10879, 5.834682, 12.773413], [0.696981, -0.284554, 12.097152], [2.10879, 2.055143, 11.438552], [0.696981, 4.435023, 10.758039], [2.10879, 6.774719, 10.099438], [0.696981, 0.655483, 9.423177], [2.10879, 3.012851, 8.813076], [0.696981, 5.376655, 8.079451], [2.10879, 7.696562, 7.436878], [0.696981, 1.618757, 6.789789], [2.10879, 3.913319, 6.170851], [3.5206, 6.229001, 17.336479], [4.932409, 0.177222, 16.872557], [3.5206, 1.940327, 18.605692], [4.932409, 4.371226, 19.00581], [3.5206, -1.684727, 19.921226], [4.932409, 0.599334, 20.554629], [3.5206, 2.985345, 21.175423], [4.932409, 5.308832, 21.767718], [3.5206, 1.181334, 0.428872], [4.932409, 3.50482, 1.021167], [3.5206, 5.890831, 1.641961], [4.932409, 8.174893, 2.275364], [3.5206, 2.118939, 3.190781], [4.932409, 4.549839, 3.590899], [3.5206, 6.312944, 5.324033], [4.932409, 0.261165, 4.860111], [3.5206, 2.576846, 16.02574], [4.932409, 4.871409, 15.406802], [3.5206, -1.206397, 14.759712], [4.932409, 1.113511, 14.11714], [3.5206, 3.477314, 13.383515], [4.932409, 5.834682, 12.773413], [3.5206, -0.284554, 12.097152], [4.932409, 2.055143, 11.438552], [3.5206, 4.435023, 10.758039], [4.932409, 6.774719, 10.099438], [3.5206, 0.655483, 9.423177], [4.932409, 3.012851, 8.813076], [3.5206, 5.376655, 8.079451], [4.932409, 7.696562, 7.436878], [3.5206, 1.618757, 6.789789], [4.932409, 3.913319, 6.170851], [6.344218, 6.229001, 17.336479], [7.756028, 0.177222, 16.872557], [6.344218, 1.940327, 18.605692], [7.756028, 4.371226, 19.00581], [6.344218, -1.684727, 19.921226], [7.756028, 0.599334, 20.554629], [6.344218, 2.985345, 21.175423], [7.756028, 5.308832, 21.767718], [6.344218, 1.181334, 0.428872], [7.756028, 3.50482, 1.021167], [6.344218, 5.890831, 1.641961], [7.756028, 8.174893, 2.275364], [6.344218, 2.118939, 3.190781], [7.756028, 4.549839, 3.590899], [6.344218, 6.312944, 5.324033], [7.756028, 0.261165, 4.860111], [6.344218, 2.576846, 16.02574], [7.756028, 4.871409, 15.406802], [6.344218, -1.206397, 14.759712], [7.756028, 1.113511, 14.11714], [6.344218, 3.477314, 13.383515], [7.756028, 5.834682, 12.773413], [6.344218, -0.284554, 12.097152], [7.756028, 2.055143, 11.438552], [6.344218, 4.435023, 10.758039], [7.756028, 6.774719, 10.099438], [6.344218, 0.655483, 9.423177], [7.756028, 3.012851, 8.813076], [6.344218, 5.376655, 8.079451], [7.756028, 7.696562, 7.436878], [6.344218, 1.618757, 6.789789], [7.756028, 3.913319, 6.170851]]}}, {"cell": "Σ9(221) tilt boundary with one Sr", "site": "in place of one Al, 0.4 Å from site 5, with like sites only 2.82 Å apart, 14 neighbours at 3.08–3.34 Å and the next at 4.24", "energy_from_the_grain_eV": -2.057, "k_mesh": [6, 6, 2], "energy_eV": -54888.86554432762, "stress_GPa": [[-0.6124, 0.008, -0.2066], [0.008, -0.8524, 0.1517], [-0.2066, 0.1517, -1.3016]], "total_site_moment_bohr_magnetons": 0.0, "start_made_by": "relaxation in the learned potential PET-OMat", "start_angstrom": {"symbols": ["Al", "Al", "Al", "Al", "Al", "Al", "Al", "Al", "Al", "Al", "Al", "Al", "Al", "Al", "Al", "Al", "Al", "Al", "Al", "Al", "Al", "Al", "Al", "Al", "Al", "Al", "Al", "Al", "Al", "Al", "Al", "Al", "Al", "Al", "Al", "Al", "Al", "Al", "Al", "Al", "Al", "Al", "Al", "Al", "Al", "Al", "Sr", "Al", "Al", "Al", "Al", "Al", "Al", "Al", "Al", "Al", "Al", "Al", "Al", "Al", "Al", "Al", "Al", "Al", "Al", "Al", "Al", "Al", "Al", "Al", "Al", "Al", "Al", "Al", "Al", "Al", "Al", "Al", "Al", "Al", "Al", "Al", "Al", "Al", "Al", "Al", "Al", "Al", "Al", "Al", "Al", "Al", "Al", "Al", "Al", "Al"], "cell": [[8.470856, 0.0, 0.0], [0.0, 8.470856, 0.0], [0.0, -1.976533, 22.169873]], "positions": [[0.723142, 6.554679, 17.385844], [2.125226, 0.380176, 16.736723], [0.690151, 1.776408, 18.65577], [2.097527, 4.218476, 18.430675], [0.629722, -2.287539, 19.983387], [2.053812, 0.149024, 20.41223], [0.602128, 2.665771, 21.152203], [2.022999, 4.891006, 21.935466], [0.612776, 0.771871, 0.350475], [2.020444, 3.152236, 0.887341], [0.572267, 5.469173, 1.757916], [1.99232, 7.831641, 2.378909], [0.590252, 1.830968, 2.844884], [1.946367, 4.009755, 3.637209], [0.498272, 6.519018, 4.561117], [1.983589, 0.666485, 4.927771], [0.720736, 2.832865, 16.154666], [2.136343, 5.125777, 15.495898], [0.72995, -1.001604, 14.751316], [2.144993, 1.371879, 14.170833], [0.737113, 3.714504, 13.499476], [2.157042, 6.045454, 12.8187], [0.748003, -0.052791, 12.161733], [2.162737, 2.291311, 11.531943], [0.762437, 4.655829, 10.846531], [2.179015, 6.994798, 10.173918], [0.757118, 0.868197, 9.542284], [2.180557, 3.212292, 8.933879], [0.805556, 5.59233, 8.146134], [2.142035, 7.922087, 7.495919], [0.699318, 1.813954, 6.979667], [2.166064, 3.974474, 6.302933], [3.548912, 6.554651, 17.381738], [4.949723, 0.382559, 16.7383], [3.511255, 1.776109, 18.656749], [4.920202, 4.215923, 18.430672], [3.445739, -2.282123, 19.975998], [4.877888, 0.145413, 20.399861], [3.418232, 2.661198, 21.165724], [4.838607, 4.893405, 21.912796], [3.442055, 0.78148, 0.334696], [4.844071, 3.141388, 0.873469], [3.419582, 5.463407, 1.754637], [4.882376, 7.854232, 2.349994], [3.424231, 1.737668, 2.859407], [4.847521, 3.909251, 3.598144], [3.516374, 6.41725, 4.967163], [5.036708, 0.680788, 4.908536], [3.5451, 2.832069, 16.15397], [4.960215, 5.12555, 15.49405], [3.553453, -0.998561, 14.74933], [4.969509, 1.373009, 14.169114], [3.562699, 3.713677, 13.500417], [4.977337, 6.048037, 12.818858], [3.573715, -0.05376, 12.151115], [4.984389, 2.291304, 11.520723], [3.58346, 4.651505, 10.842287], [4.995942, 6.987733, 10.158188], [3.585403, 0.864719, 9.522076], [5.000917, 3.226942, 8.910412], [3.602924, 5.574898, 8.14693], [5.023667, 7.909068, 7.481047], [3.593685, 1.765957, 6.946335], [5.103508, 4.070046, 6.256895], [6.371733, 6.555521, 17.376674], [7.772299, 0.381345, 16.735249], [6.337659, 1.778987, 18.660633], [7.745795, 4.217848, 18.438312], [6.274515, -2.287813, 19.967097], [7.705546, 0.143722, 20.396776], [6.236, 2.665277, 21.163736], [7.663769, 4.886244, 21.928481], [6.272866, 0.78107, 0.312229], [7.668704, 3.165841, 0.859342], [6.215429, 5.486696, 1.78871], [7.647699, 7.811402, 2.379828], [6.328832, 1.786894, 2.817518], [7.607076, 4.098911, 3.644565], [6.518384, 6.5816, 5.442038], [7.749956, 0.587293, 4.918884], [6.369106, 2.833101, 16.157117], [7.784365, 5.125436, 15.494552], [6.375993, -0.998189, 14.745789], [7.7909, 1.371396, 14.168645], [6.385014, 3.714332, 13.500465], [7.802427, 6.048491, 12.821789], [6.392858, -0.053805, 12.146043], [7.805494, 2.291793, 11.526651], [6.401095, 4.651693, 10.853141], [7.822481, 6.986922, 10.171047], [6.410972, 0.860778, 9.506102], [7.8225, 3.242371, 8.931932], [6.446864, 5.584918, 8.168001], [7.847906, 7.888619, 7.497716], [6.437702, 1.851522, 6.953694], [7.893684, 4.186526, 6.25903]]}, "relaxed_by_dft_angstrom": {"symbols": ["Al", "Al", "Al", "Al", "Al", "Al", "Al", "Al", "Al", "Al", "Al", "Al", "Al", "Al", "Al", "Al", "Al", "Al", "Al", "Al", "Al", "Al", "Al", "Al", "Al", "Al", "Al", "Al", "Al", "Al", "Al", "Al", "Al", "Al", "Al", "Al", "Al", "Al", "Al", "Al", "Al", "Al", "Al", "Al", "Al", "Al", "Sr", "Al", "Al", "Al", "Al", "Al", "Al", "Al", "Al", "Al", "Al", "Al", "Al", "Al", "Al", "Al", "Al", "Al", "Al", "Al", "Al", "Al", "Al", "Al", "Al", "Al", "Al", "Al", "Al", "Al", "Al", "Al", "Al", "Al", "Al", "Al", "Al", "Al", "Al", "Al", "Al", "Al", "Al", "Al", "Al", "Al", "Al", "Al", "Al", "Al"], "cell": [[8.470856, 0.0, 0.0], [0.0, 8.470856, 0.0], [0.0, -1.976533, 22.169873]], "positions": [[0.72858, 6.558519, 17.370817], [2.130298, 0.398182, 16.788002], [0.693729, 1.797278, 18.673008], [2.107891, 4.221734, 18.354188], [0.628313, -2.284161, 19.968697], [2.055985, 0.137015, 20.41386], [0.601669, 2.653955, 21.16731], [2.020254, 4.896429, 21.915785], [0.615166, 0.782523, 0.35389], [2.020549, 3.159659, 0.888022], [0.5862, 5.488203, 1.737729], [2.001932, 7.836051, 2.37421], [0.595055, 1.796507, 2.887866], [1.94869, 3.998473, 3.618813], [0.462621, 6.486774, 4.428092], [1.985067, 0.642643, 4.933449], [0.721403, 2.820675, 16.158864], [2.139385, 5.108207, 15.498364], [0.731678, -0.995542, 14.770593], [2.147925, 1.362762, 14.178101], [0.739779, 3.71187, 13.495579], [2.15842, 6.04998, 12.831862], [0.749144, -0.055894, 12.166677], [2.166545, 2.285588, 11.535444], [0.760063, 4.657273, 10.850877], [2.177702, 6.993483, 10.180095], [0.763702, 0.878686, 9.542452], [2.179557, 3.229709, 8.934784], [0.801398, 5.600256, 8.159175], [2.154205, 7.928299, 7.516897], [0.708369, 1.829012, 6.956363], [2.155667, 4.005881, 6.301547], [3.555779, 6.558499, 17.368037], [4.952479, 0.399532, 16.788459], [3.513985, 1.798021, 18.670479], [4.933553, 4.21946, 18.349262], [3.445196, -2.29115, 19.962928], [4.87337, 0.128147, 20.397143], [3.41848, 2.662039, 21.171051], [4.838994, 4.895964, 21.89649], [3.435755, 0.785797, 0.347021], [4.838797, 3.150531, 0.870823], [3.42164, 5.47992, 1.746019], [4.865853, 7.860192, 2.336617], [3.431721, 1.714333, 2.904319], [4.854005, 3.906827, 3.578915], [3.510884, 6.414747, 4.911961], [5.03742, 0.645564, 4.924484], [3.546225, 2.819223, 16.158198], [4.964155, 5.107545, 15.496513], [3.555695, -0.991622, 14.76565], [4.971957, 1.364325, 14.176013], [3.565887, 3.711757, 13.496793], [4.978445, 6.053017, 12.832601], [3.573257, -0.056426, 12.15463], [4.983739, 2.285565, 11.52435], [3.584114, 4.656976, 10.846372], [4.995351, 6.990354, 10.166729], [3.585817, 0.869744, 9.514586], [4.9989, 3.241729, 8.909862], [3.599591, 5.582563, 8.148803], [5.00451, 7.9129, 7.501962], [3.59022, 1.786876, 6.920975], [5.092749, 4.094465, 6.257186], [6.378884, 6.558865, 17.360896], [7.776647, 0.399184, 16.783785], [6.337723, 1.796929, 18.676677], [7.75666, 4.224007, 18.375549], [6.269219, -2.2896, 19.951766], [7.703168, 0.138303, 20.411524], [6.232872, 2.656526, 21.175763], [7.663261, 4.889579, 21.896406], [6.262423, 0.790361, 0.317271], [7.664157, 3.162924, 0.866675], [6.211905, 5.504737, 1.767502], [7.644897, 7.819075, 2.347019], [6.311686, 1.757028, 2.861745], [7.609441, 4.066133, 3.608101], [6.525612, 6.565484, 5.514863], [7.750342, 0.523577, 4.926499], [6.370876, 2.821259, 16.162316], [7.785938, 5.106705, 15.499698], [6.37863, -0.991808, 14.76425], [7.793202, 1.363309, 14.175338], [6.388179, 3.712101, 13.497723], [7.804108, 6.05216, 12.838529], [6.394471, -0.056532, 12.152535], [7.808438, 2.289252, 11.523524], [6.401911, 4.65235, 10.858321], [7.823081, 6.983973, 10.192722], [6.406817, 0.872034, 9.510125], [7.824387, 3.248534, 8.925783], [6.43493, 5.588978, 8.190264], [7.844336, 7.903802, 7.542381], [6.431404, 1.862967, 6.930393], [7.889962, 4.1924, 6.252587]]}}, {"cell": "Σ9(221) tilt boundary with one Sr", "site": "in place of one Al, with the grains slid, 15 neighbours at 3.02–3.68 Å and the next at 4.25", "energy_from_the_grain_eV": -2.044, "k_mesh": [6, 6, 2], "energy_eV": -54888.796864617885, "stress_GPa": [[-0.7007, -0.0, -0.0], [-0.0, -1.0295, -0.0674], [-0.0, -0.0674, -1.7269]], "total_site_moment_bohr_magnetons": 0.0, "start_made_by": "relaxation in the learned potential PET-OMat", "start_angstrom": {"symbols": ["Al", "Al", "Al", "Al", "Al", "Al", "Al", "Al", "Al", "Sr", "Al", "Al", "Al", "Al", "Al", "Al", "Al", "Al", "Al", "Al", "Al", "Al", "Al", "Al", "Al", "Al", "Al", "Al", "Al", "Al", "Al", "Al", "Al", "Al", "Al", "Al", "Al", "Al", "Al", "Al", "Al", "Al", "Al", "Al", "Al", "Al", "Al", "Al", "Al", "Al", "Al", "Al", "Al", "Al", "Al", "Al", "Al", "Al", "Al", "Al", "Al", "Al", "Al", "Al", "Al", "Al", "Al", "Al", "Al", "Al", "Al", "Al", "Al", "Al", "Al", "Al", "Al", "Al", "Al", "Al", "Al", "Al", "Al", "Al", "Al", "Al", "Al", "Al", "Al", "Al", "Al", "Al", "Al", "Al", "Al", "Al"], "cell": [[8.470856, 0.0, 0.0], [0.0, 8.470856, 0.0], [0.0, -1.976533, 22.169873]], "positions": [[0.709276, 6.188054, 17.196539], [2.109734, 0.18034, 17.422098], [0.717998, 2.562774, 18.477077], [2.109734, 4.853873, 19.200503], [0.717251, -1.187936, 19.670255], [2.109734, 1.164314, 20.405811], [0.691018, 3.430101, 21.198367], [2.109734, 5.735421, 21.852349], [0.686384, 1.653559, 0.072834], [2.109734, 3.907373, 1.821637], [0.128771, 6.468841, 1.50483], [2.109734, 9.052595, 2.228037], [0.661915, 2.189936, 4.109951], [2.109734, 6.614345, 3.241389], [0.700452, 5.963106, 5.526463], [2.109734, -0.050188, 4.989677], [0.7005, 2.114474, 15.908015], [2.109734, 4.52889, 15.452948], [0.696848, -1.527397, 14.655957], [2.109734, 0.747216, 14.00898], [0.698166, 3.156917, 13.371038], [2.109734, 5.477436, 12.749666], [0.697392, -0.635205, 12.009542], [2.109734, 1.735336, 11.404343], [0.697552, 4.072844, 10.741821], [2.109734, 6.410226, 10.094626], [0.693439, 0.334307, 9.428262], [2.109734, 2.684118, 8.740675], [0.698169, 5.017468, 8.111874], [2.109734, 7.388343, 7.510028], [0.669543, 1.283619, 6.831236], [2.109734, 3.620994, 6.071458], [3.510192, 6.188054, 17.196539], [4.924852, 0.165181, 17.382049], [3.50147, 2.562774, 18.477077], [4.920764, 4.823941, 19.119616], [3.502218, -1.187936, 19.670255], [4.942901, 1.125597, 20.256683], [3.52845, 3.430101, 21.198367], [4.965991, 5.891664, 21.609446], [3.533084, 1.653559, 0.072834], [5.041086, 3.895395, 0.814732], [4.090697, 6.468841, 1.50483], [4.938775, 9.123922, 2.183619], [3.557553, 2.189936, 4.109951], [4.908314, 4.595078, 3.469822], [3.519016, 5.963106, 5.526463], [4.915536, -0.173295, 4.811823], [3.518969, 2.114474, 15.908015], [4.930049, 4.523854, 15.455125], [3.52262, -1.527397, 14.655957], [4.930491, 0.747052, 14.006407], [3.521302, 3.156917, 13.371038], [4.932495, 5.479679, 12.746185], [3.522076, -0.635205, 12.009542], [4.93585, 1.736762, 11.410699], [3.521916, 4.072844, 10.741821], [4.932578, 6.418708, 10.0787], [3.526029, 0.334307, 9.428262], [4.943941, 2.676632, 8.760301], [3.521299, 5.017468, 8.111874], [4.935719, 7.384483, 7.451572], [3.549925, 1.283619, 6.831236], [4.941159, 3.608351, 6.123017], [6.345162, 6.179264, 17.166513], [7.765472, 0.165181, 17.382049], [6.345162, 2.582266, 18.454573], [7.76956, 4.823941, 19.119616], [6.345162, -1.171563, 19.581001], [7.747423, 1.125597, 20.256683], [6.345162, 3.518689, 21.161012], [7.724333, 5.891664, 21.609446], [6.345162, 1.645873, 0.041337], [7.649238, 3.895395, 0.814732], [6.345162, 6.869355, 2.867073], [7.751549, 9.123922, 2.183619], [6.345162, 2.253707, 4.022858], [7.782011, 4.595078, 3.469822], [6.345162, 5.964133, 5.506817], [7.774789, -0.173295, 4.811823], [6.345162, 2.107106, 15.900385], [7.760275, 4.523854, 15.455125], [6.345162, -1.522474, 14.644323], [7.759834, 0.747052, 14.006407], [6.345162, 3.159015, 13.372785], [7.757829, 5.479679, 12.746185], [6.345162, -0.631771, 12.003004], [7.754474, 1.736762, 11.410699], [6.345162, 4.083259, 10.746575], [7.757746, 6.418708, 10.0787], [6.345162, 0.332783, 9.407031], [7.746384, 2.676632, 8.760301], [6.345162, 5.022714, 8.104808], [7.754605, 7.384483, 7.451572], [6.345162, 1.242008, 6.743159], [7.749165, 3.608351, 6.123017]]}, "relaxed_by_dft_angstrom": {"symbols": ["Al", "Al", "Al", "Al", "Al", "Al", "Al", "Al", "Al", "Sr", "Al", "Al", "Al", "Al", "Al", "Al", "Al", "Al", "Al", "Al", "Al", "Al", "Al", "Al", "Al", "Al", "Al", "Al", "Al", "Al", "Al", "Al", "Al", "Al", "Al", "Al", "Al", "Al", "Al", "Al", "Al", "Al", "Al", "Al", "Al", "Al", "Al", "Al", "Al", "Al", "Al", "Al", "Al", "Al", "Al", "Al", "Al", "Al", "Al", "Al", "Al", "Al", "Al", "Al", "Al", "Al", "Al", "Al", "Al", "Al", "Al", "Al", "Al", "Al", "Al", "Al", "Al", "Al", "Al", "Al", "Al", "Al", "Al", "Al", "Al", "Al", "Al", "Al", "Al", "Al", "Al", "Al", "Al", "Al", "Al", "Al"], "cell": [[8.470856, 0.0, 0.0], [0.0, 8.470856, 0.0], [0.0, -1.976533, 22.169873]], "positions": [[0.711546, 6.171807, 17.18789], [2.109734, 0.17608, 17.473438], [0.710866, 2.575216, 18.504226], [2.109734, 4.865276, 19.177628], [0.717014, -1.189998, 19.663209], [2.109734, 1.141454, 20.38354], [0.6922, 3.428742, 21.203779], [2.109734, 5.752375, 21.823657], [0.679169, 1.666947, 0.075188], [2.109734, 3.89873, 1.814572], [0.137617, 6.479225, 1.5214], [2.109734, 9.032884, 2.209886], [0.664007, 2.161822, 4.144213], [2.109734, 6.572974, 3.224079], [0.699835, 5.95612, 5.463772], [2.109734, -0.061779, 4.971811], [0.700304, 2.13696, 15.921127], [2.109734, 4.524562, 15.428034], [0.697863, -1.507798, 14.667485], [2.109734, 0.76819, 14.029606], [0.69768, 3.157932, 13.359618], [2.109734, 5.493567, 12.748808], [0.696857, -0.627174, 12.027256], [2.109734, 1.726858, 11.40354], [0.69763, 4.088346, 10.741544], [2.109734, 6.421209, 10.094115], [0.697101, 0.326241, 9.422479], [2.109734, 2.691067, 8.761191], [0.697438, 5.021251, 8.096342], [2.109734, 7.374768, 7.490119], [0.68128, 1.296915, 6.820176], [2.109734, 3.623769, 6.056793], [3.507922, 6.171807, 17.18789], [4.923592, 0.154396, 17.427297], [3.508602, 2.575216, 18.504226], [4.923051, 4.844603, 19.099099], [3.502454, -1.189998, 19.663209], [4.934575, 1.104971, 20.265302], [3.527268, 3.428742, 21.203779], [4.958569, 5.88748, 21.608], [3.540299, 1.666947, 0.075188], [5.040218, 3.910204, 0.800318], [4.081851, 6.479225, 1.5214], [4.932532, 9.109785, 2.17931], [3.555461, 2.161822, 4.144213], [4.918662, 4.545236, 3.465112], [3.519633, 5.95612, 5.463772], [4.922709, -0.173712, 4.822386], [3.519164, 2.13696, 15.921127], [4.927916, 4.522135, 15.424301], [3.521605, -1.507798, 14.667485], [4.932656, 0.765483, 14.029272], [3.521788, 3.157932, 13.359618], [4.932867, 5.493466, 12.743793], [3.522611, -0.627174, 12.027256], [4.936315, 1.728913, 11.406358], [3.521838, 4.088346, 10.741544], [4.931201, 6.429749, 10.080456], [3.522367, 0.326241, 9.422479], [4.938149, 2.681727, 8.771442], [3.52203, 5.021251, 8.096342], [4.929743, 7.374357, 7.44833], [3.538189, 1.296915, 6.820176], [4.937636, 3.608419, 6.117902], [6.345162, 6.16405, 17.160113], [7.766732, 0.154396, 17.427297], [6.345162, 2.578884, 18.476098], [7.767273, 4.844603, 19.099099], [6.345162, -1.17947, 19.585986], [7.755749, 1.104971, 20.265302], [6.345162, 3.508063, 21.154133], [7.731755, 5.88748, 21.608], [6.345162, 1.651665, 0.064512], [7.650106, 3.910204, 0.800318], [6.345162, 6.871428, 2.879085], [7.757793, 9.109785, 2.17931], [6.345162, 2.219926, 4.072748], [7.771662, 4.545236, 3.465112], [6.345162, 5.954428, 5.464551], [7.767615, -0.173712, 4.822386], [6.345162, 2.134657, 15.911342], [7.762408, 4.522135, 15.424301], [6.345162, -1.512146, 14.651559], [7.757668, 0.765483, 14.029272], [6.345162, 3.158975, 13.360791], [7.757457, 5.493466, 12.743793], [6.345162, -0.622625, 12.016882], [7.754009, 1.728913, 11.406358], [6.345162, 4.098285, 10.746513], [7.759123, 6.429749, 10.080456], [6.345162, 0.326369, 9.399617], [7.752175, 2.681727, 8.771442], [6.345162, 5.024791, 8.09843], [7.760581, 7.374357, 7.44833], [6.345162, 1.263132, 6.755249], [7.752688, 3.608419, 6.117902]]}}, {"cell": "Σ9(221) tilt boundary with one Sr", "site": "in place of one Al, 1.0 Å from site 2, with like sites only 2.82 Å apart, 14 neighbours at 3.13–3.48 Å and the next at 3.81", "energy_from_the_grain_eV": -2.03, "k_mesh": [6, 6, 2], "energy_eV": -54888.8036983697, "stress_GPa": [[-0.6819, 0.2238, -0.0013], [0.2238, -1.1803, -0.09], [-0.0013, -0.09, -1.5814]], "total_site_moment_bohr_magnetons": 0.0, "start_made_by": "relaxation in the learned potential PET-OMat", "start_angstrom": {"symbols": ["Al", "Al", "Al", "Al", "Al", "Al", "Al", "Al", "Al", "Al", "Al", "Al", "Al", "Al", "Al", "Al", "Al", "Al", "Al", "Al", "Al", "Al", "Al", "Al", "Al", "Al", "Al", "Al", "Al", "Al", "Al", "Al", "Al", "Al", "Al", "Al", "Al", "Al", "Al", "Al", "Al", "Al", "Al", "Al", "Al", "Al", "Al", "Al", "Al", "Al", "Al", "Al", "Al", "Al", "Al", "Al", "Al", "Al", "Al", "Al", "Al", "Al", "Al", "Al", "Al", "Al", "Al", "Al", "Al", "Al", "Al", "Al", "Al", "Al", "Al", "Sr", "Al", "Al", "Al", "Al", "Al", "Al", "Al", "Al", "Al", "Al", "Al", "Al", "Al", "Al", "Al", "Al", "Al", "Al", "Al", "Al"], "cell": [[8.470856, 0.0, 0.0], [0.0, 8.470856, 0.0], [0.0, -1.976533, 22.169873]], "positions": [[0.677262, 6.206125, 17.299021], [2.088082, 0.13723, 16.794659], [0.666562, 1.803359, 18.553576], [2.086529, 4.261899, 18.851956], [0.663738, -1.774781, 19.862683], [2.088994, 0.485147, 20.455772], [0.649384, 2.950547, 21.012085], [2.111359, 5.221049, 21.637799], [0.659835, 0.998412, 0.363111], [2.12783, 3.563161, 0.73137], [0.651756, 5.758724, 1.460051], [2.213169, 7.836114, 2.202721], [1.730366, 1.927415, 2.626303], [2.022757, 4.633259, 3.542447], [0.724996, 6.298031, 5.555748], [2.10306, 0.22927, 4.845075], [0.679171, 2.588549, 16.032782], [2.090281, 4.86351, 15.391672], [0.678515, -1.221166, 14.739763], [2.090556, 1.119191, 14.120844], [0.679533, 3.473215, 13.399407], [2.093331, 5.828472, 12.783247], [0.67965, -0.281163, 12.125618], [2.0938, 2.066593, 11.461012], [0.681691, 4.424204, 10.790299], [2.098908, 6.777272, 10.155758], [0.684595, 0.655878, 9.501247], [2.098699, 3.01221, 8.818236], [0.690084, 5.39775, 8.196133], [2.103891, 7.719241, 7.516627], [0.699849, 1.561012, 6.896204], [2.060139, 3.918023, 6.207433], [3.502795, 6.20458, 17.29885], [4.919514, 0.137047, 16.792295], [3.519676, 1.790145, 18.531075], [4.931232, 4.259742, 18.843944], [3.521803, -1.750117, 19.856071], [4.929261, 0.51343, 20.558783], [3.540929, 2.939116, 20.948548], [4.920166, 5.232937, 21.637727], [3.475231, 1.116866, 0.392033], [4.930449, 3.459181, 0.972826], [3.544982, 5.717316, 1.412967], [4.823756, 8.045298, 2.186278], [3.623831, 2.563208, 4.317661], [4.876083, 4.876604, 3.61527], [3.471308, 6.31685, 5.504577], [4.893622, 0.145166, 4.810093], [3.500211, 2.59064, 16.024745], [4.918837, 4.863479, 15.400157], [3.503939, -1.220057, 14.741693], [4.917731, 1.119313, 14.123163], [3.50574, 3.475433, 13.395851], [4.914676, 5.829692, 12.784522], [3.504553, -0.273541, 12.129771], [4.920643, 2.06215, 11.459812], [3.510947, 4.421966, 10.779025], [4.909603, 6.789703, 10.158053], [3.507226, 0.663288, 9.495185], [4.937786, 2.996654, 8.809534], [3.501165, 5.371324, 8.150794], [4.916843, 7.749546, 7.506129], [3.539058, 1.579656, 6.881149], [4.936432, 3.962236, 6.25191], [6.329022, 6.214502, 17.315797], [7.737735, 0.141152, 16.792729], [6.337793, 1.788912, 18.577986], [7.727569, 4.277823, 18.88527], [6.347021, -1.735187, 19.894219], [7.752397, 0.540974, 20.603536], [6.349263, 2.892696, 21.085462], [7.72234, 5.269832, 21.771545], [6.311729, 1.089343, 0.508707], [7.80767, 3.325453, 1.183165], [6.316784, 5.813045, 1.459783], [7.766252, 8.138953, 3.249216], [6.043529, 2.354059, 3.198847], [7.647086, 4.862976, 3.653109], [6.290095, 6.318067, 5.60677], [8.46853, 2.472536, 4.460466], [6.323958, 2.586478, 16.049226], [7.735008, 4.863157, 15.398595], [6.327218, -1.221402, 14.738511], [7.736629, 1.118165, 14.12638], [6.326934, 3.470198, 13.409549], [7.738971, 5.829633, 12.778059], [6.328805, -0.275588, 12.110275], [7.738693, 2.057578, 11.471781], [6.32781, 4.423964, 10.808689], [7.741891, 6.79576, 10.133632], [6.334074, 0.67908, 9.436948], [7.735953, 3.001185, 8.850389], [6.304618, 5.418969, 8.240533], [7.744148, 7.765448, 7.440643], [6.409229, 1.596842, 6.600376], [7.68846, 4.040922, 6.364386]]}, "relaxed_by_dft_angstrom": {"symbols": ["Al", "Al", "Al", "Al", "Al", "Al", "Al", "Al", "Al", "Al", "Al", "Al", "Al", "Al", "Al", "Al", "Al", "Al", "Al", "Al", "Al", "Al", "Al", "Al", "Al", "Al", "Al", "Al", "Al", "Al", "Al", "Al", "Al", "Al", "Al", "Al", "Al", "Al", "Al", "Al", "Al", "Al", "Al", "Al", "Al", "Al", "Al", "Al", "Al", "Al", "Al", "Al", "Al", "Al", "Al", "Al", "Al", "Al", "Al", "Al", "Al", "Al", "Al", "Al", "Al", "Al", "Al", "Al", "Al", "Al", "Al", "Al", "Al", "Al", "Al", "Sr", "Al", "Al", "Al", "Al", "Al", "Al", "Al", "Al", "Al", "Al", "Al", "Al", "Al", "Al", "Al", "Al", "Al", "Al", "Al", "Al"], "cell": [[8.470856, 0.0, 0.0], [0.0, 8.470856, 0.0], [0.0, -1.976533, 22.169873]], "positions": [[0.67784, 6.228111, 17.29142], [2.087626, 0.150218, 16.818821], [0.658287, 1.810186, 18.573911], [2.088916, 4.258505, 18.812559], [0.664364, -1.779154, 19.862705], [2.085297, 0.470033, 20.456034], [0.652091, 2.93599, 21.034802], [2.091448, 5.201739, 21.632689], [0.673172, 1.005522, 0.362431], [2.123435, 3.557127, 0.731947], [0.664795, 5.794018, 1.46611], [2.222699, 7.869019, 2.181927], [1.720056, 1.906482, 2.659376], [2.006471, 4.588633, 3.522177], [0.713259, 6.283001, 5.515239], [2.12117, 0.197553, 4.858069], [0.682343, 2.584056, 16.045307], [2.094556, 4.860027, 15.409375], [0.682412, -1.211395, 14.743802], [2.093173, 1.120079, 14.127773], [0.681677, 3.47531, 13.40544], [2.098811, 5.829196, 12.788939], [0.683258, -0.278456, 12.126249], [2.092807, 2.064827, 11.464595], [0.679563, 4.428546, 10.795589], [2.094622, 6.782153, 10.155892], [0.687569, 0.651724, 9.486128], [2.091566, 3.015847, 8.827551], [0.680756, 5.396759, 8.179592], [2.09655, 7.713025, 7.509052], [0.693191, 1.576998, 6.870043], [2.054775, 3.924196, 6.193304], [3.505676, 6.23305, 17.296185], [4.924387, 0.15207, 16.820189], [3.51611, 1.803101, 18.553167], [4.937085, 4.270193, 18.834676], [3.512054, -1.777693, 19.863473], [4.917851, 0.499877, 20.550012], [3.526977, 2.933959, 20.975997], [4.916262, 5.22723, 21.658189], [3.477967, 1.113717, 0.390845], [4.936005, 3.465641, 0.940428], [3.532814, 5.736617, 1.440367], [4.836888, 8.05251, 2.203367], [3.635638, 2.531319, 4.333053], [4.876947, 4.83, 3.581138], [3.474774, 6.29752, 5.467515], [4.899402, 0.141392, 4.846708], [3.503651, 2.580031, 16.035256], [4.92024, 4.861652, 15.418838], [3.504634, -1.212916, 14.747321], [4.918659, 1.120417, 14.128367], [3.510905, 3.476483, 13.398648], [4.917268, 5.829505, 12.789212], [3.506011, -0.271306, 12.129777], [4.923446, 2.059831, 11.455076], [3.51176, 4.428688, 10.780504], [4.914543, 6.793826, 10.154856], [3.508544, 0.66029, 9.488834], [4.940669, 3.005798, 8.820234], [3.496322, 5.377037, 8.149379], [4.910166, 7.729637, 7.503246], [3.52543, 1.5976, 6.872817], [4.921017, 3.972962, 6.235715], [6.335159, 6.236637, 17.320229], [7.739607, 0.153468, 16.821211], [6.338823, 1.804851, 18.599275], [7.739593, 4.291962, 18.887195], [6.333107, -1.748266, 19.910876], [7.738806, 0.518147, 20.60792], [6.341257, 2.901274, 21.096417], [7.726403, 5.257003, 21.74206], [6.324043, 1.079129, 0.500314], [7.805136, 3.35035, 1.128114], [6.315463, 5.837569, 1.463367], [7.778428, 8.148523, 3.272855], [6.06114, 2.340254, 3.195849], [7.647401, 4.839422, 3.609354], [6.286261, 6.308564, 5.536576], [8.48034, 2.492062, 4.45815], [6.330354, 2.58212, 16.059816], [7.736417, 4.86224, 15.411329], [6.328953, -1.214909, 14.746205], [7.739797, 1.121036, 14.131336], [6.32885, 3.470601, 13.411286], [7.741871, 5.830945, 12.783958], [6.330491, -0.275613, 12.114943], [7.739096, 2.053032, 11.469737], [6.330936, 4.429059, 10.804669], [7.742421, 6.799638, 10.140726], [6.335122, 0.668377, 9.432197], [7.740651, 3.004279, 8.852153], [6.312049, 5.421887, 8.209016], [7.741136, 7.748366, 7.427449], [6.388443, 1.61463, 6.652568], [7.679402, 4.045579, 6.336339]]}}, {"cell": "clean Σ5(100) twist boundary", "dft_version": "0.2.0", "k_mesh": [6, 6, 3], "energy_eV": -54036.166328164334, "stress_GPa": [[-0.0822, -0.0, -0.0], [-0.0, -0.0822, -0.0], [-0.0, -0.0, 0.0607]], "total_site_moment_bohr_magnetons": 0.0, "start_made_by": "relaxation in the learned potential PET-OMat", "start_angstrom": {"symbols": ["Al", "Al", "Al", "Al", "Al", "Al", "Al", "Al", "Al", "Al", "Al", "Al", "Al", "Al", "Al", "Al", "Al", "Al", "Al", "Al", "Al", "Al", "Al", "Al", "Al", "Al", "Al", "Al", "Al", "Al", "Al", "Al", "Al", "Al", "Al", "Al", "Al", "Al", "Al", "Al", "Al", "Al", "Al", "Al", "Al", "Al", "Al", "Al", "Al", "Al", "Al", "Al", "Al", "Al", "Al", "Al", "Al", "Al", "Al", "Al", "Al", "Al", "Al", "Al", "Al", "Al", "Al", "Al", "Al", "Al", "Al", "Al", "Al", "Al", "Al", "Al", "Al", "Al", "Al", "Al", "Al", "Al", "Al", "Al", "Al", "Al", "Al", "Al", "Al", "Al", "Al", "Al", "Al", "Al", "Al", "Al", "Al", "Al", "Al", "Al"], "cell": [[8.470856, -2.823619, 0.0], [2.823619, 8.470856, 0.0], [0.0, 0.0, 20.58118]], "positions": [[8.517348, 2.844556, 16.66995], [2.781932, 2.82742, 16.66995], [2.834589, 5.615518, 16.66995], [8.473259, -2.81125, 16.311256], [8.464691, 0.056458, 16.66995], [9.920621, 4.264508, 18.564726], [4.254542, 4.212245, 18.564726], [7.044739, 1.459731, 18.564726], [1.37866, 1.407468, 18.564726], [9.885069, 1.424179, 18.669781], [8.473259, -2.81125, 0.010575], [8.441166, 0.01329, 0.010575], [8.47418, 2.868081, 0.010575], [2.8251, 2.803895, 0.010575], [2.858114, 5.658686, 0.010575], [1.37866, 1.407468, 2.037605], [9.885069, 1.424179, 1.93255], [9.920621, 4.264508, 2.037605], [4.254542, 4.212245, 2.037605], [7.044739, 1.459731, 2.037605], [2.781932, 2.82742, 3.932381], [2.834589, 5.615518, 3.932381], [5.64964, 2.835988, 4.291075], [8.464691, 0.056458, 3.932381], [8.517348, 2.844556, 3.932381], [3.141691, 6.536823, 14.222971], [8.15759, -0.864847, 14.222971], [7.596043, 3.151658, 14.222971], [9.885069, 1.424179, 14.581665], [3.703238, 2.520319, 14.222971], [7.943236, 1.160232, 12.328196], [1.678159, 2.305965, 12.328196], [9.621122, 3.366012, 12.328196], [3.356045, 4.511744, 12.328196], [5.64964, 2.835988, 12.22314], [9.885069, 1.424179, 10.301166], [3.654588, 2.527399, 10.301166], [3.13461, 6.488174, 10.301166], [8.16467, -0.816198, 10.301166], [7.644692, 3.144577, 10.301166], [3.356045, 4.511744, 8.274135], [8.473259, -2.81125, 8.379191], [7.943236, 1.160232, 8.274135], [1.678159, 2.305965, 8.274135], [9.621122, 3.366012, 8.274135], [8.15759, -0.864847, 6.37936], [7.596043, 3.151658, 6.37936], [9.885069, 1.424179, 6.020666], [3.703238, 2.520319, 6.37936], [3.141691, 6.536823, 6.37936], [2.870111, 0.020937, 16.66995], [8.42917, 5.651039, 16.66995], [5.658208, -0.03172, 16.66995], [5.64964, 2.835988, 16.311256], [5.641073, 5.703696, 16.66995], [4.273384, 1.44089, 18.564726], [7.078161, -1.434993, 18.564726], [4.22112, 7.106969, 18.564726], [7.025897, 4.231086, 18.564726], [4.237831, -1.39944, 18.669781], [5.64964, 2.835988, 0.010575], [5.617548, 5.660528, 0.010575], [2.826943, 0.044462, 0.010575], [8.472338, 5.627514, 0.010575], [5.681733, 0.011448, 0.010575], [7.025897, 4.231086, 2.037605], [4.237831, -1.39944, 1.93255], [4.273384, 1.44089, 2.037605], [7.078161, -1.434993, 2.037605], [4.22112, 7.106969, 2.037605], [8.42917, 5.651039, 3.932381], [5.658208, -0.03172, 3.932381], [0.002403, 0.012369, 4.291075], [5.641073, 5.703696, 3.932381], [2.870111, 0.020937, 3.932381], [5.96531, 0.889586, 14.222971], [5.333971, 4.782391, 14.222971], [1.948805, 0.328039, 14.222971], [4.237831, -1.39944, 14.581665], [9.350475, 5.343937, 14.222971], [5.119617, 6.80747, 12.328196], [7.325396, 5.129583, 12.328196], [3.973885, 0.542393, 12.328196], [6.179664, -1.135494, 12.328196], [0.002403, 0.012369, 12.22314], [4.237831, -1.39944, 10.301166], [9.301826, 5.351018, 10.301166], [5.958229, 0.840936, 10.301166], [5.341052, 4.83104, 10.301166], [1.997455, 0.320958, 10.301166], [6.179664, -1.135494, 8.274135], [5.64964, 2.835988, 8.379191], [5.119617, 6.80747, 8.274135], [7.325396, 5.129583, 8.274135], [3.973885, 0.542393, 8.274135], [5.333971, 4.782391, 6.37936], [1.948805, 0.328039, 6.37936], [4.237831, -1.39944, 6.020666], [9.350475, 5.343937, 6.37936], [5.96531, 0.889586, 6.37936]]}, "relaxed_by_dft_angstrom": {"symbols": ["Al", "Al", "Al", "Al", "Al", "Al", "Al", "Al", "Al", "Al", "Al", "Al", "Al", "Al", "Al", "Al", "Al", "Al", "Al", "Al", "Al", "Al", "Al", "Al", "Al", "Al", "Al", "Al", "Al", "Al", "Al", "Al", "Al", "Al", "Al", "Al", "Al", "Al", "Al", "Al", "Al", "Al", "Al", "Al", "Al", "Al", "Al", "Al", "Al", "Al", "Al", "Al", "Al", "Al", "Al", "Al", "Al", "Al", "Al", "Al", "Al", "Al", "Al", "Al", "Al", "Al", "Al", "Al", "Al", "Al", "Al", "Al", "Al", "Al", "Al", "Al", "Al", "Al", "Al", "Al", "Al", "Al", "Al", "Al", "Al", "Al", "Al", "Al", "Al", "Al", "Al", "Al", "Al", "Al", "Al", "Al", "Al", "Al", "Al", "Al"], "cell": [[8.470856, -2.823619, 0.0], [2.823619, 8.470856, 0.0], [0.0, 0.0, 20.58118]], "positions": [[8.516892, 2.835387, 16.662314], [2.782389, 2.836589, 16.662314], [2.825421, 5.615974, 16.662314], [8.473259, -2.811249, 16.359196], [8.47386, 0.056002, 16.662314], [9.909725, 4.260943, 18.573908], [4.250977, 4.223141, 18.573908], [7.048304, 1.448835, 18.573908], [1.389556, 1.411033, 18.573908], [9.885068, 1.424179, 18.658242], [8.473259, -2.811249, 0.010576], [8.453695, 0.012795, 0.010576], [8.473685, 2.855552, 0.010576], [2.825596, 2.816424, 0.010576], [2.845586, 5.659181, 0.010576], [1.389556, 1.411033, 2.028423], [9.885068, 1.424179, 1.944089], [9.909725, 4.260943, 2.028423], [4.250977, 4.223141, 2.028423], [7.048304, 1.448835, 2.028423], [2.782389, 2.836589, 3.940017], [2.825421, 5.615974, 3.940017], [5.64964, 2.835988, 4.243135], [8.47386, 0.056002, 3.940017], [8.516892, 2.835387, 3.940017], [3.134082, 6.541959, 14.230607], [8.165199, -0.869983, 14.230607], [7.590907, 3.144048, 14.230607], [9.885068, 1.424179, 14.533725], [3.708374, 2.527928, 14.230607], [7.933846, 1.153654, 12.319013], [1.684737, 2.296575, 12.319013], [9.614544, 3.375401, 12.319013], [3.365435, 4.518322, 12.319013], [5.64964, 2.835988, 12.234679], [9.885068, 1.424179, 10.301166], [3.66171, 2.53772, 10.301166], [3.12429, 6.495295, 10.301166], [8.174991, -0.823319, 10.301166], [7.637571, 3.134256, 10.301166], [3.365435, 4.518322, 8.283318], [8.473259, -2.811249, 8.367652], [7.933846, 1.153654, 8.283318], [1.684737, 2.296575, 8.283318], [9.614544, 3.375401, 8.283318], [8.165199, -0.869983, 6.371724], [7.590907, 3.144048, 6.371724], [9.885068, 1.424179, 6.068606], [3.708374, 2.527928, 6.371724], [3.134082, 6.541959, 6.371724], [2.869654, 0.011768, 16.662314], [8.429627, 5.660208, 16.662314], [5.649039, -0.031263, 16.662314], [5.64964, 2.835988, 16.359196], [5.650242, 5.703239, 16.662314], [4.262487, 1.437325, 18.573908], [7.074596, -1.424096, 18.573908], [4.224685, 7.096072, 18.573908], [7.036793, 4.234651, 18.573908], [4.237831, -1.39944, 18.658242], [5.64964, 2.835988, 0.010576], [5.630077, 5.660033, 0.010576], [2.826447, 0.031933, 0.010576], [8.472833, 5.640043, 0.010576], [5.669204, 0.011943, 0.010576], [7.036793, 4.234651, 2.028423], [4.237831, -1.39944, 1.944089], [4.262487, 1.437325, 2.028423], [7.074596, -1.424096, 2.028423], [4.224685, 7.096072, 2.028423], [8.429627, 5.660208, 3.940017], [5.649039, -0.031263, 3.940017], [0.002403, 0.01237, 4.243135], [5.650242, 5.703239, 3.940017], [2.869654, 0.011768, 3.940017], [5.957701, 0.894722, 14.230607], [5.34158, 4.777254, 14.230607], [1.943669, 0.32043, 14.230607], [4.237831, -1.39944, 14.533725], [9.355611, 5.351546, 14.230607], [5.110227, 6.800892, 12.319013], [7.331974, 5.120194, 12.319013], [3.967307, 0.551783, 12.319013], [6.189053, -1.128916, 12.319013], [0.002403, 0.01237, 12.234679], [4.237831, -1.39944, 10.301166], [9.308947, 5.361338, 10.301166], [5.947909, 0.848057, 10.301166], [5.351372, 4.823919, 10.301166], [1.990334, 0.310638, 10.301166], [6.189053, -1.128916, 8.283318], [5.64964, 2.835988, 8.367652], [5.110227, 6.800892, 8.283318], [7.331974, 5.120194, 8.283318], [3.967307, 0.551783, 8.283318], [5.34158, 4.777254, 6.371724], [1.943669, 0.32043, 6.371724], [4.237831, -1.39944, 6.068606], [9.355611, 5.351546, 6.371724], [5.957701, 0.894722, 6.371724]]}}, {"cell": "Σ5(100) twist boundary with one Sr", "site": "in place of one Al, with the grains slid, 12 neighbours at 3.06–3.10 Å and the next at 3.84", "energy_from_the_grain_eV": -1.297, "k_mesh": [6, 6, 3], "energy_eV": -57050.285486962675, "stress_GPa": [[-1.2047, -0.0003, -0.0044], [-0.0003, -1.2043, 0.0034], [-0.0044, 0.0034, -1.3922]], "total_site_moment_bohr_magnetons": 0.0, "start_made_by": "relaxation in the learned potential PET-OMat", "start_angstrom": {"symbols": ["Al", "Al", "Al", "Al", "Al", "Al", "Al", "Al", "Al", "Al", "Al", "Al", "Al", "Al", "Al", "Al", "Al", "Al", "Al", "Al", "Al", "Al", "Al", "Al", "Al", "Al", "Al", "Al", "Al", "Al", "Al", "Al", "Al", "Al", "Al", "Al", "Al", "Al", "Al", "Al", "Al", "Al", "Al", "Al", "Al", "Al", "Sr", "Al", "Al", "Al", "Al", "Al", "Al", "Al", "Al", "Al", "Al", "Al", "Al", "Al", "Al", "Al", "Al", "Al", "Al", "Al", "Al", "Al", "Al", "Al", "Al", "Al", "Al", "Al", "Al", "Al", "Al", "Al", "Al", "Al", "Al", "Al", "Al", "Al", "Al", "Al", "Al", "Al", "Al", "Al", "Al", "Al", "Al", "Al", "Al", "Al", "Al", "Al", "Al", "Al"], "cell": [[8.470856, -2.823619, 0.0], [2.823619, 8.470856, 0.0], [0.0, 0.0, 20.58118]], "positions": [[8.705206, 2.255804, 16.671219], [3.121416, 2.231832, 16.669944], [3.099935, 5.098809, 16.327632], [8.744481, -3.320436, 16.725493], [8.817573, -0.537486, 16.669944], [10.173176, 3.647169, 18.5588], [4.501426, 3.733245, 18.5588], [7.312283, 0.83611, 18.5588], [1.708185, 0.866488, 18.658912], [10.20649, 0.885477, 18.537148], [8.716464, -3.368378, -0.039529], [8.772982, -0.509515, -0.039529], [8.748937, 2.244818, -0.022263], [3.149479, 2.283125, -0.039529], [3.096584, 5.098856, -0.026622], [1.708185, 0.866488, 1.858501], [10.186284, 0.86341, 1.964961], [10.185693, 3.650195, 1.957904], [4.488909, 3.73022, 1.957904], [7.315309, 0.823593, 1.957904], [3.052832, 2.265859, 3.871015], [3.099935, 5.098809, 4.114192], [5.833286, 2.237588, 3.819331], [8.783546, -0.60607, 3.871015], [8.793027, 2.166134, 3.87488], [2.788515, 7.04157, 14.267083], [7.878412, -0.241041, 14.267083], [7.339395, 3.678935, 14.612979], [9.637406, 1.946033, 14.214655], [3.427213, 3.167876, 14.267083], [7.587827, 1.728536, 12.386412], [1.431337, 2.782545, 12.373617], [9.289384, 3.948613, 12.386412], [3.118487, 5.104928, 12.261463], [5.393098, 3.433859, 12.407135], [9.588728, 1.941612, 10.403953], [3.396459, 3.093624, 10.37346], [2.818534, 7.120506, 10.37346], [7.958082, -0.275743, 10.37346], [7.337421, 3.676226, 10.439208], [3.118487, 5.104928, 8.507969], [8.23491, -2.156166, 8.261211], [7.608336, 1.669375, 8.470782], [1.508396, 2.786776, 8.281934], [9.348545, 3.969122, 8.470782], [8.004348, -0.022472, 6.309985], [7.339395, 3.678935, 6.115167], [9.9486, 1.880417, 6.400094], [3.645783, 3.04194, 6.309985], [2.569945, 7.167506, 6.309985], [3.056575, -0.56991, 16.669944], [8.76656, 5.056844, 16.671219], [5.923553, -0.548427, 16.327632], [5.922956, 2.325408, 16.726768], [5.992562, 5.107658, 16.671219], [4.532571, 0.821019, 18.557871], [7.318413, -1.911459, 18.557871], [4.486131, 6.476715, 18.557871], [7.355421, 3.690106, 18.657707], [4.55672, -1.944773, 18.538077], [5.915323, 2.281631, -0.022263], [5.952135, 5.115246, -0.022263], [3.104471, -0.601277, -0.039529], [8.774239, 5.103973, -0.022263], [5.920202, -0.548382, -0.026622], [7.355421, 3.690106, 1.957839], [4.553694, -1.932256, 1.978627], [4.510503, 0.841225, 1.944238], [7.34048, -1.931665, 1.944238], [4.506337, 6.498783, 1.944238], [8.85623, 5.144664, 3.87488], [5.923553, -0.548427, 4.114192], [0.342209, -0.530845, 3.815466], [5.904741, 5.197328, 3.87488], [3.090602, -0.501325, 3.871015], [5.596412, 1.3988, 14.270204], [5.05926, 5.421918, 14.270204], [1.692158, 0.855316, 14.608648], [3.994636, -0.861864, 14.211534], [9.090171, 5.987028, 14.270204], [4.784054, 7.398197, 12.373617], [7.098421, 5.628588, 12.386412], [3.619723, 1.144842, 12.373617], [5.942106, -0.542309, 12.261463], [-0.231715, 0.590393, 12.39434], [3.917674, -0.829135, 10.37346], [9.096567, 5.941058, 10.403953], [5.589282, 1.449451, 10.403953], [5.110646, 5.424367, 10.403953], [1.690185, 0.852608, 10.317794], [5.942106, -0.542309, 8.507969], [5.333937, 3.413349, 8.450059], [4.706995, 7.393967, 8.281934], [7.077912, 5.687749, 8.470782], [3.623953, 1.067783, 8.281934], [4.748066, 5.487535, 6.344545], [1.692158, 0.855316, 5.984653], [3.8687, -1.080433, 6.365534], [9.155788, 6.298222, 6.344545], [5.530795, 1.087606, 6.344545]]}, "relaxed_by_dft_angstrom": {"symbols": ["Al", "Al", "Al", "Al", "Al", "Al", "Al", "Al", "Al", "Al", "Al", "Al", "Al", "Al", "Al", "Al", "Al", "Al", "Al", "Al", "Al", "Al", "Al", "Al", "Al", "Al", "Al", "Al", "Al", "Al", "Al", "Al", "Al", "Al", "Al", "Al", "Al", "Al", "Al", "Al", "Al", "Al", "Al", "Al", "Al", "Al", "Sr", "Al", "Al", "Al", "Al", "Al", "Al", "Al", "Al", "Al", "Al", "Al", "Al", "Al", "Al", "Al", "Al", "Al", "Al", "Al", "Al", "Al", "Al", "Al", "Al", "Al", "Al", "Al", "Al", "Al", "Al", "Al", "Al", "Al", "Al", "Al", "Al", "Al", "Al", "Al", "Al", "Al", "Al", "Al", "Al", "Al", "Al", "Al", "Al", "Al", "Al", "Al", "Al", "Al"], "cell": [[8.470856, -2.823619, 0.0], [2.823619, 8.470856, 0.0], [0.0, 0.0, 20.58118]], "positions": [[8.70652, 2.272409, 16.666154], [3.114906, 2.225048, 16.666377], [3.10665, 5.097881, 16.374045], [8.754734, -3.325469, 16.668714], [8.804444, -0.547838, 16.669446], [10.179232, 3.658991, 18.55839], [4.510989, 3.711696, 18.559601], [7.320518, 0.852255, 18.560702], [1.6995, 0.861979, 18.636946], [10.194283, 0.879489, 18.55969], [8.732099, -3.366085, -0.033268], [8.764826, -0.525759, -0.032837], [8.753056, 2.265, -0.011518], [3.135073, 2.268336, -0.03316], [3.108253, 5.098463, -0.024128], [1.698923, 0.861921, 1.901633], [10.191776, 0.852151, 1.959898], [10.199731, 3.661866, 1.972123], [4.487652, 3.709615, 1.972279], [7.321215, 0.830527, 1.971789], [3.062592, 2.248534, 3.901728], [3.107818, 5.097745, 4.150558], [5.849809, 2.222858, 3.846218], [8.780115, -0.598396, 3.900045], [8.809208, 2.188176, 3.848314], [2.797739, 7.037084, 14.259218], [7.868134, -0.236823, 14.259983], [7.341916, 3.685043, 14.5558], [9.640831, 1.963217, 14.260064], [3.41613, 3.16439, 14.25676], [7.607812, 1.735033, 12.367569], [1.420187, 2.806553, 12.367108], [9.297504, 3.953703, 12.365496], [3.1096, 5.101262, 12.277708], [5.391632, 3.42369, 12.368016], [9.598637, 1.964713, 10.375316], [3.392439, 3.098208, 10.362032], [2.82422, 7.101403, 10.360241], [7.937461, -0.264779, 10.358254], [7.34408, 3.685906, 10.376629], [3.109098, 5.097832, 8.445271], [8.228438, -2.19116, 8.310073], [7.626344, 1.680937, 8.422155], [1.467385, 2.798096, 8.309589], [9.351857, 3.967308, 8.422556], [7.941571, -0.1012, 6.356448], [7.344291, 3.687268, 6.083238], [9.845788, 1.877307, 6.365066], [3.552374, 3.09192, 6.358688], [2.66262, 7.109899, 6.355566], [3.061442, -0.555211, 16.666999], [8.758147, 5.046342, 16.665103], [5.930143, -0.550079, 16.373413], [5.934338, 2.323636, 16.667766], [5.982404, 5.09528, 16.669055], [4.539291, 0.835924, 18.559427], [7.326649, -1.936729, 18.560209], [4.497268, 6.491722, 18.56155], [7.347126, 3.685704, 18.644468], [4.547901, -1.952227, 18.558636], [5.924812, 2.277912, -0.012151], [5.937316, 5.104081, -0.011162], [3.103036, -0.575861, -0.032969], [8.765405, 5.095417, -0.011899], [5.932023, -0.548403, -0.023774], [7.345419, 3.685125, 1.985231], [4.545216, -1.929951, 1.972048], [4.511033, 0.838104, 1.960146], [7.354973, -1.937859, 1.958663], [4.497589, 6.519865, 1.959193], [8.842573, 5.150727, 3.846348], [5.933216, -0.547813, 4.147842], [0.333685, -0.52607, 3.901711], [5.879344, 5.180511, 3.844825], [3.085722, -0.503882, 3.90216], [5.616557, 1.392306, 14.261788], [5.047564, 5.415807, 14.262728], [1.695491, 0.862406, 14.556936], [3.996848, -0.85605, 14.257721], [9.067461, 5.984849, 14.258802], [4.795812, 7.392105, 12.367214], [7.078871, 5.639201, 12.367246], [3.640978, 1.14013, 12.366063], [5.933317, -0.547128, 12.275042], [-0.247399, 0.588809, 12.36611], [3.931974, -0.835646, 10.361501], [9.06674, 5.941871, 10.372268], [5.619863, 1.433985, 10.372495], [5.090615, 5.408765, 10.373582], [1.700253, 0.86176, 10.336372], [5.931359, -0.547842, 8.443654], [5.337036, 3.405283, 8.42236], [4.749426, 7.397357, 8.30822], [7.06368, 5.693347, 8.421973], [3.635583, 1.092093, 8.308792], [4.841205, 5.502182, 6.360455], [1.695807, 0.86287, 6.062026], [3.92472, -0.990918, 6.358897], [9.155865, 6.192034, 6.360133], [5.532551, 1.186541, 6.361094]]}}, {"cell": "Σ5(100) twist boundary with one Sr", "site": "in place of one Al, with the grains slid, 16 neighbours at 2.97–3.77 Å and the next at 4.12", "energy_from_the_grain_eV": -0.8, "k_mesh": [6, 6, 3], "energy_eV": -57049.77921067671, "stress_GPa": [[-1.4342, -0.2243, -0.2578], [-0.2243, -1.7301, -0.3152], [-0.2578, -0.3152, -1.4554]], "total_site_moment_bohr_magnetons": 0.0, "start_made_by": "relaxation in the learned potential PET-OMat", "start_angstrom": {"symbols": ["Al", "Al", "Al", "Al", "Al", "Al", "Al", "Al", "Al", "Al", "Al", "Al", "Al", "Al", "Al", "Al", "Al", "Al", "Al", "Al", "Al", "Al", "Al", "Al", "Al", "Al", "Al", "Al", "Al", "Al", "Al", "Al", "Al", "Al", "Al", "Al", "Al", "Al", "Al", "Al", "Al", "Al", "Sr", "Al", "Al", "Al", "Al", "Al", "Al", "Al", "Al", "Al", "Al", "Al", "Al", "Al", "Al", "Al", "Al", "Al", "Al", "Al", "Al", "Al", "Al", "Al", "Al", "Al", "Al", "Al", "Al", "Al", "Al", "Al", "Al", "Al", "Al", "Al", "Al", "Al", "Al", "Al", "Al", "Al", "Al", "Al", "Al", "Al", "Al", "Al", "Al", "Al", "Al", "Al", "Al", "Al", "Al", "Al", "Al", "Al"], "cell": [[8.470856, -2.823619, 0.0], [2.823619, 8.470856, 0.0], [0.0, 0.0, 20.58118]], "positions": [[8.659954, 2.198518, 16.657704], [3.079047, 2.217205, 16.699587], [3.084453, 5.117044, 16.368401], [8.697182, -3.344852, 16.762477], [8.781673, -0.596802, 16.724051], [10.110605, 3.602508, 18.576666], [4.440521, 3.69007, 18.606891], [7.268398, 0.793041, 18.590372], [1.671973, 0.805521, 18.683141], [10.148098, 0.84041, 18.571569], [8.656136, -3.423124, -0.025333], [8.70277, -0.594952, 0.001268], [8.696017, 2.182225, 0.007212], [3.067558, 2.207194, -0.000571], [3.027342, 5.060434, -0.009288], [1.661852, 0.782032, 1.933322], [10.108773, 0.803084, 1.96918], [10.062165, 3.612578, 2.017316], [4.424879, 3.595744, 1.933921], [7.259222, 0.771958, 2.007987], [3.07735, 2.131979, 3.99732], [3.022147, 4.982361, 3.883069], [5.894603, 2.322979, 3.924445], [8.776651, -0.66334, 3.81632], [8.609149, 2.150832, 4.051353], [2.901923, 7.119694, 14.271764], [7.981364, -0.123534, 14.310264], [7.388825, 3.758099, 14.61849], [9.731203, 2.057621, 14.228983], [3.535894, 3.236869, 14.325714], [7.719392, 1.825982, 12.383571], [1.531859, 2.897824, 12.384996], [9.391578, 4.064313, 12.414597], [3.214898, 5.177489, 12.310299], [5.505707, 3.528631, 12.427393], [9.751144, 2.071815, 10.331241], [3.490022, 3.231202, 10.392834], [2.986753, 7.212031, 10.495609], [8.045519, -0.110862, 10.302549], [7.485404, 3.757863, 10.455905], [3.00357, 5.11001, 8.056968], [8.378443, -2.131593, 8.345055], [7.807818, 2.079344, 7.683798], [1.626656, 2.743855, 8.379981], [9.641987, 4.266162, 8.5986], [7.79863, -0.598215, 6.197521], [6.674678, 4.567395, 6.112598], [10.118529, 0.749914, 5.866665], [4.303074, 3.330041, 6.100685], [1.664836, 6.328089, 5.89496], [3.017583, -0.628188, 16.650177], [8.72157, 5.041152, 16.690898], [5.919429, -0.525375, 16.367955], [5.874774, 2.306254, 16.764935], [5.948955, 5.052906, 16.725788], [4.476286, 0.772288, 18.574777], [7.259574, -1.953869, 18.595191], [4.441263, 6.444318, 18.588625], [7.314746, 3.636983, 18.68626], [4.502987, -1.981036, 18.567775], [5.849812, 2.20196, -0.015007], [5.875552, 5.064991, 0.007317], [3.072784, -0.643226, -0.000483], [8.703367, 5.056688, 0.00029], [5.87177, -0.601764, 0.012846], [7.286506, 3.615971, 1.924514], [4.468679, -2.005079, 2.01518], [4.484903, 0.764601, 2.036096], [7.266364, -2.067562, 1.991025], [4.388768, 6.507475, 1.949401], [8.559207, 4.938098, 4.010135], [5.919406, -0.785987, 4.077264], [0.155328, -0.570714, 4.049885], [5.766793, 5.082269, 3.772405], [3.002539, -0.607685, 3.996411], [5.724709, 1.492057, 14.269047], [5.167485, 5.524025, 14.308309], [1.752784, 0.934666, 14.622638], [4.117317, -0.734673, 14.226657], [9.19829, 6.071845, 14.324244], [4.924547, 7.522732, 12.440275], [7.202706, 5.749837, 12.40353], [3.762302, 1.276802, 12.364065], [6.060613, -0.3974, 12.276665], [-0.120523, 0.722696, 12.438097], [4.047989, -0.68777, 10.366478], [9.229308, 6.120997, 10.492637], [5.739716, 1.590054, 10.294545], [5.195858, 5.546741, 10.476506], [1.824934, 0.934132, 10.39399], [6.022795, -0.517349, 8.403482], [5.320241, 3.734554, 8.510333], [4.801052, 7.33907, 8.417408], [7.238786, 5.67026, 8.589728], [3.824086, 1.235474, 8.240514], [4.380247, 6.228523, 5.89576], [1.767079, 0.716505, 6.165173], [3.890009, -1.167652, 6.554209], [9.058268, 5.842106, 6.474164], [5.382485, 0.861817, 6.057483]]}, "relaxed_by_dft_angstrom": {"symbols": ["Al", "Al", "Al", "Al", "Al", "Al", "Al", "Al", "Al", "Al", "Al", "Al", "Al", "Al", "Al", "Al", "Al", "Al", "Al", "Al", "Al", "Al", "Al", "Al", "Al", "Al", "Al", "Al", "Al", "Al", "Al", "Al", "Al", "Al", "Al", "Al", "Al", "Al", "Al", "Al", "Al", "Al", "Sr", "Al", "Al", "Al", "Al", "Al", "Al", "Al", "Al", "Al", "Al", "Al", "Al", "Al", "Al", "Al", "Al", "Al", "Al", "Al", "Al", "Al", "Al", "Al", "Al", "Al", "Al", "Al", "Al", "Al", "Al", "Al", "Al", "Al", "Al", "Al", "Al", "Al", "Al", "Al", "Al", "Al", "Al", "Al", "Al", "Al", "Al", "Al", "Al", "Al", "Al", "Al", "Al", "Al", "Al", "Al", "Al", "Al"], "cell": [[8.470856, -2.823619, 0.0], [2.823619, 8.470856, 0.0], [0.0, 0.0, 20.58118]], "positions": [[8.668774, 2.215324, 16.667463], [3.07699, 2.203822, 16.696957], [3.091992, 5.096737, 16.411968], [8.716649, -3.352259, 16.710706], [8.768716, -0.602784, 16.721303], [10.127995, 3.611148, 18.579992], [4.455368, 3.662042, 18.605321], [7.283025, 0.803017, 18.596645], [1.661911, 0.805157, 18.669657], [10.143767, 0.830084, 18.595787], [8.67334, -3.428603, -0.005173], [8.697421, -0.605568, 0.012657], [8.702747, 2.199846, 0.016016], [3.069092, 2.198515, 0.00377], [3.04501, 5.051017, 0.006187], [1.657135, 0.77541, 1.958955], [10.119838, 0.790634, 1.976246], [10.089023, 3.614097, 2.022987], [4.446595, 3.596867, 1.954767], [7.271514, 0.78009, 2.017896], [3.085953, 2.129541, 3.994403], [3.042044, 4.982546, 3.898827], [5.920349, 2.323343, 3.97294], [8.769268, -0.666402, 3.834812], [8.644066, 2.170244, 4.021705], [2.899127, 7.119032, 14.267195], [7.962614, -0.13006, 14.301588], [7.398105, 3.755824, 14.577142], [9.726711, 2.064038, 14.281732], [3.506475, 3.228466, 14.312533], [7.725391, 1.823731, 12.379597], [1.510081, 2.907732, 12.378414], [9.401169, 4.057086, 12.395164], [3.198659, 5.174255, 12.323591], [5.490029, 3.512316, 12.395835], [9.740963, 2.077248, 10.335076], [3.485043, 3.216126, 10.387303], [2.981615, 7.187825, 10.457037], [8.029731, -0.113169, 10.297865], [7.473035, 3.76417, 10.435179], [3.042786, 5.148038, 8.102308], [8.356397, -2.110121, 8.354438], [7.816374, 2.070999, 7.673207], [1.632907, 2.789282, 8.371073], [9.621571, 4.254476, 8.579986], [7.762886, -0.575375, 6.204258], [6.711622, 4.57429, 6.130148], [10.101843, 0.752383, 5.821549], [4.283804, 3.43443, 6.061501], [1.688133, 6.3265, 5.917459], [3.028894, -0.602964, 16.665042], [8.723688, 5.029272, 16.686471], [5.920649, -0.543133, 16.411002], [5.892021, 2.296666, 16.709384], [5.944351, 5.04891, 16.722314], [4.493609, 0.785345, 18.577967], [7.274783, -1.981612, 18.595703], [4.454311, 6.452835, 18.592725], [7.310325, 3.632136, 18.668372], [4.5019, -1.987684, 18.587378], [5.868656, 2.204531, -0.000272], [5.873639, 5.059647, 0.008163], [3.071815, -0.621174, 0.006823], [8.707693, 5.042804, 0.007298], [5.885342, -0.60448, 0.017007], [7.287522, 3.620502, 1.942594], [4.471785, -2.008013, 2.009466], [4.499131, 0.781592, 2.03755], [7.27557, -2.069026, 2.012041], [4.409956, 6.495088, 1.967517], [8.593456, 4.937015, 4.004433], [5.914678, -0.741437, 4.085015], [0.177613, -0.599072, 4.066698], [5.773125, 5.075353, 3.796882], [3.009439, -0.60365, 3.98613], [5.720473, 1.478488, 14.264219], [5.138177, 5.511519, 14.304233], [1.758081, 0.933447, 14.579171], [4.09687, -0.745133, 14.281929], [9.165291, 6.06331, 14.306911], [4.918107, 7.49888, 12.425057], [7.174192, 5.746809, 12.39883], [3.758813, 1.251713, 12.366917], [6.040642, -0.416739, 12.297647], [-0.14082, 0.707147, 12.402569], [4.040766, -0.707842, 10.36713], [9.191354, 6.106431, 10.464054], [5.754219, 1.55563, 10.301336], [5.167953, 5.525489, 10.43712], [1.809428, 0.944822, 10.384832], [5.998073, -0.521019, 8.377524], [5.319997, 3.684612, 8.498326], [4.822052, 7.3908, 8.40454], [7.206852, 5.682865, 8.566505], [3.807466, 1.215004, 8.27307], [4.386606, 6.270743, 5.919345], [1.770739, 0.740729, 6.164261], [3.917587, -1.162176, 6.486273], [9.05248, 5.840819, 6.492368], [5.315248, 0.931022, 6.073176]]}}], "run_times": ["r²SCAN equation of state in the DFT code (1 atoms): 5 s on 16 vCPUs (AMD EPYC).", "vibrations with the learned potential PET-OMat (108 atoms): 67 s on 16 vCPUs (Intel Xeon).", "search for sites, and vibrations, with the learned potential PET-OMat, 4 runs (88 to 108 atoms): 83 to 253 s each on 16 vCPUs (Intel Xeon).", "r²SCAN relaxation, 14 runs (88 to 108 atoms): 35 to 716 s each on 16 vCPUs (AMD EPYC).", "search for the boundary's structure with the learned potential PET-OMat, 3 runs (88 to 100 atoms): 37 to 52 s each on 16 vCPUs (Intel Xeon)."]}